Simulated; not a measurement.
{"material": "In in Cu at 650 K", "family": "solutes at the grain boundaries of a chip's metals", "design": {"metal": "Cu", "solute": "In", "kelvin": 650}, "subject": "A solute's segregation to high-angle grain boundaries of a metal", "method": "The DFT code: r²SCAN with PAW at 420 eV and Gaussian smearing of 0.2 eV, extrapolated to none, with spin where the host is Ni, and a starting spin on solutes that may keep one. One solute lies in a cube of 108 atoms, or at one of three high-angle boundaries in a periodic bicrystal of 88 to 100. The learned potential PET-OMat (or PET-MAD, for O and F in Ni) picks up to four sites at each, and DFT relaxes them. The boundaries' widths, the harmonic vibrations and the thermal expansion come from such a potential. White and Coghlan's isotherm combines the sites. Each energy is corrected, from DFT's stress, for the strain that the cell would release if the grain could swell or the boundary widen. The boundary's stiffness is the potential's.", "check_against_measurements": {"summary": "Fourteen pairs, eleven in Cu or Ni and one each in Al, Pt and Nb, were compared with tracer diffusion, Auger spectra, microanalysis and boundary energies (among them Divinski and co-workers' on Ag, Bi, Ge and Ni in Cu), whose methods can differ by 0.3 eV, and by 0.9 for Fe in Cu. The change between two solutes, which was tested only in Cu and Ni, was 0.28 eV off, against 0.46 for predicting no change (in Cu alone, 0.27 against 0.34), with 17 of 18 large changes in the right direction, and our values were on average 0.2 eV too strong, and up to 0.5, or 0.7 for Co in Nb, a metal that isn't offered because one of our boundaries in it is unsound. The measured values were about 0.6 of ours, so the error grows with the strength, and none stronger than −1.1 eV was checked outside Fe. In Fe, which isn't offered, ten pairs did worse than predicting no change (0.55 against 0.35). Six more pairs, whose measurements are probably only bounds, came out 0.2 to 0.7 eV stronger than those, and nothing checks a solute in Ag, the deepest site or the added volume. The clean boundaries' energies, which the reports print, failed a check against hot metals (0.92 J/m² in Cu, against 0.63).", "properties": {"free energy of segregation to the boundaries": {"bar": "missed, with an error in a change of 0.28 eV on the fourteen pairs that we picked after seeing the measurements and before calculating, which is just at the bar and beats the 0.46 of predicting no change, and of 0.47 eV, with 12 of 18 large changes in the right direction, under the rules as first written, where predicting no change gives 0.39", "least_change_taken_as_resolved": "0.55 eV"}}, "failed": {"a clean boundary's energy": "an error in a change of 0.60 in the logarithm, against a bar of 0.30 and 0.50 for predicting no change"}}, "limits": "Three ordered boundaries stand for a polycrystal's. The sites fill independently, so solutes neither attract nor repel one another, beyond their own images 7 to 10 Å away. Whether the solute would dissolve or precipitate isn't tested. A site is set aside if the boundary rebuilds around it and stays so without the solute. In the small cell one grain can slide about 1 Å towards a solute. Such sites are kept, and their number is rough. A solute with no preference comes out near −0.05 eV, since the sites that are counted can make several monolayers. A solute with spin starts from one state in each cell, and no lower one is sought. In test cells of non-magnetic metals, of which only Cu's had a grain boundary, other starts lowered none by more than 0.13 eV, except Co in Au (0.7 eV).", "values": [{"property": "volume that one dissolved atom adds", "value": 9.811, "unit": "Å³"}, {"property": "free energy of segregation to the boundaries", "value": -0.561, "unit": "eV"}, {"property": "segregation energy at the deepest site that was calculated", "value": -0.925, "unit": "eV"}], "free_energy_of_segregation_eV_by_kelvin": {"400": -0.603, "500": -0.587, "600": -0.57, "700": -0.553, "800": -0.536, "900": -0.521}, "report": "Cu is fcc here, with a = 3.577 Å and a bulk modulus of 163 GPa.\nIn the grain, In (in place of one Cu, 12 neighbours at 2.61 Å and the next at 3.59) changes the volume by +9.81 Å³, or +86% of one Cu atom's. The learned potential PET-OMat relaxed that cell, and r²SCAN's forces on it were too small to ask for a further step.\nThe energy to move one In from the grain to each site, without vibrations, so that a negative one attracts it. The learned potential PET-OMat picked and first relaxed these sites, and r²SCAN in the DFT code relaxed them further wherever its forces asked for that. A site's number names a place in that clean boundary, and is the same for every solute in this metal. Its count can take in other sites that are nearly alike.\n  Σ5(210) tilt, clean 1.04 J/m² at 0 K:\n    -0.93 eV, counted as 7.0 sites/nm² (in place of one Cu, 0.0 Å from site 3, 12 neighbours at 2.69–2.75 Å and the next at 3.53)\n    -0.64 eV, counted as 14.0 sites/nm² (in place of one Cu, 0.4 Å from site 2, 15 neighbours at 2.55–3.22 Å and the next at 3.60)\n    -0.35 eV, counted as 14.0 sites/nm² (in place of one Cu, 0.2 Å from site 1, with like sites only 2.27 Å apart, 10 neighbours at 2.39–2.80 Å and the next at 3.39)\n  Σ9(221) tilt, clean 0.86 J/m² at 0 K:\n    -0.36 eV, counted as 10.4 sites/nm² (in place of one Cu, 0.2 Å from site 5, with like sites only 2.53 Å apart, 13 neighbours at 2.57–3.24 Å and the next at 3.70)\n    -0.35 eV, counted as 10.4 sites/nm² (in place of one Cu, 0.3 Å from site 3, with like sites only 2.53 Å apart, 11 neighbours at 2.45–2.81 Å and the next at 3.29)\n    -0.21 eV, counted as 5.2 sites/nm² (in place of one Cu, 0.1 Å from site 2, with like sites only 2.53 Å apart, 10 neighbours at 2.50–2.63 Å and the next at 3.35)\n    Sites set aside, since the metal stayed rebuilt in the potential once the solute was gone: 1.\n  Σ5(100) twist, clean 0.87 J/m² at 0 K:\n    -0.71 eV, counted as 6.3 sites/nm² (in place of one Cu, 0.2 Å from site 4, 12 neighbours at 2.69–2.70 Å and the next at 3.50)\n    -0.70 eV, counted as 6.3 sites/nm² (in place of one Cu, 0.0 Å from site 2, 12 neighbours at 2.68–2.71 Å and the next at 3.49)\n    -0.15 eV, counted as 25.0 sites/nm² (in place of one Cu, 0.1 Å from site 3, with like sites only 2.49 Å apart, 12 neighbours at 2.56–2.69 Å and the next at 3.47)\n    Sites set aside, since the metal stayed rebuilt in the potential once the solute was gone: 1.\nTo the three boundaries together, at 650 K and a quarter of a monolayer, the free energy of segregation is -0.56 eV. It would be -0.67 without the vibrations and thermal expansion, which are the learned potential's, on the structures that it relaxed.", "cells": [{"cell": "clean grain", "dft_version": "0.2.0", "k_mesh": [6, 6, 6], "energy_eV": -716173.368090774, "stress_GPa": [[-0.0239, 0.0, -0.0], [0.0, -0.0239, -0.0], [-0.0, -0.0, -0.0239]], "total_site_moment_bohr_magnetons": 0.0, "start_made_by": "the ideal lattice", "start_angstrom": {"symbols": ["Cu", "Cu", "Cu", "Cu", "Cu", "Cu", "Cu", "Cu", "Cu", "Cu", "Cu", "Cu", "Cu", "Cu", "Cu", "Cu", "Cu", "Cu", "Cu", "Cu", "Cu", "Cu", "Cu", "Cu", "Cu", "Cu", "Cu", "Cu", "Cu", "Cu", "Cu", "Cu", "Cu", "Cu", "Cu", "Cu", "Cu", "Cu", "Cu", "Cu", "Cu", "Cu", "Cu", "Cu", "Cu", "Cu", "Cu", "Cu", "Cu", "Cu", "Cu", "Cu", "Cu", "Cu", "Cu", "Cu", "Cu", "Cu", "Cu", "Cu", "Cu", "Cu", "Cu", "Cu", "Cu", "Cu", "Cu", "Cu", "Cu", "Cu", "Cu", "Cu", "Cu", "Cu", "Cu", "Cu", "Cu", "Cu", "Cu", "Cu", "Cu", "Cu", "Cu", "Cu", "Cu", "Cu", "Cu", "Cu", "Cu", "Cu", "Cu", "Cu", "Cu", "Cu", "Cu", "Cu", "Cu", "Cu", "Cu", "Cu", "Cu", "Cu", "Cu", "Cu", "Cu", "Cu", "Cu", "Cu"], "cell": [[10.7304, 0.0, 0.0], [0.0, 10.7304, 0.0], [0.0, 0.0, 10.7304]], "positions": [[0.0, 0.0, 0.0], [0.0, 1.7884, 1.7884], [1.7884, 0.0, 1.7884], [1.7884, 1.7884, 0.0], [0.0, 0.0, 3.5768], [0.0, 1.7884, 5.3652], [1.7884, 0.0, 5.3652], [1.7884, 1.7884, 3.5768], [0.0, 0.0, 7.1536], [0.0, 1.7884, 8.942], [1.7884, 0.0, 8.942], [1.7884, 1.7884, 7.1536], [0.0, 3.5768, 0.0], [0.0, 5.3652, 1.7884], [1.7884, 3.5768, 1.7884], [1.7884, 5.3652, 0.0], [0.0, 3.5768, 3.5768], [0.0, 5.3652, 5.3652], [1.7884, 3.5768, 5.3652], [1.7884, 5.3652, 3.5768], [0.0, 3.5768, 7.1536], [0.0, 5.3652, 8.942], [1.7884, 3.5768, 8.942], [1.7884, 5.3652, 7.1536], [0.0, 7.1536, 0.0], [0.0, 8.942, 1.7884], [1.7884, 7.1536, 1.7884], [1.7884, 8.942, 0.0], [0.0, 7.1536, 3.5768], [0.0, 8.942, 5.3652], [1.7884, 7.1536, 5.3652], [1.7884, 8.942, 3.5768], [0.0, 7.1536, 7.1536], [0.0, 8.942, 8.942], [1.7884, 7.1536, 8.942], [1.7884, 8.942, 7.1536], [3.5768, 0.0, 0.0], [3.5768, 1.7884, 1.7884], [5.3652, 0.0, 1.7884], [5.3652, 1.7884, 0.0], [3.5768, 0.0, 3.5768], [3.5768, 1.7884, 5.3652], [5.3652, 0.0, 5.3652], [5.3652, 1.7884, 3.5768], [3.5768, 0.0, 7.1536], [3.5768, 1.7884, 8.942], [5.3652, 0.0, 8.942], [5.3652, 1.7884, 7.1536], [3.5768, 3.5768, 0.0], [3.5768, 5.3652, 1.7884], [5.3652, 3.5768, 1.7884], [5.3652, 5.3652, 0.0], [3.5768, 3.5768, 3.5768], [3.5768, 5.3652, 5.3652], [5.3652, 3.5768, 5.3652], [5.3652, 5.3652, 3.5768], [3.5768, 3.5768, 7.1536], [3.5768, 5.3652, 8.942], [5.3652, 3.5768, 8.942], [5.3652, 5.3652, 7.1536], [3.5768, 7.1536, 0.0], [3.5768, 8.942, 1.7884], [5.3652, 7.1536, 1.7884], [5.3652, 8.942, 0.0], [3.5768, 7.1536, 3.5768], [3.5768, 8.942, 5.3652], [5.3652, 7.1536, 5.3652], [5.3652, 8.942, 3.5768], [3.5768, 7.1536, 7.1536], [3.5768, 8.942, 8.942], [5.3652, 7.1536, 8.942], [5.3652, 8.942, 7.1536], [7.1536, 0.0, 0.0], [7.1536, 1.7884, 1.7884], [8.942, 0.0, 1.7884], [8.942, 1.7884, 0.0], [7.1536, 0.0, 3.5768], [7.1536, 1.7884, 5.3652], [8.942, 0.0, 5.3652], [8.942, 1.7884, 3.5768], [7.1536, 0.0, 7.1536], [7.1536, 1.7884, 8.942], [8.942, 0.0, 8.942], [8.942, 1.7884, 7.1536], [7.1536, 3.5768, 0.0], [7.1536, 5.3652, 1.7884], [8.942, 3.5768, 1.7884], [8.942, 5.3652, 0.0], [7.1536, 3.5768, 3.5768], [7.1536, 5.3652, 5.3652], [8.942, 3.5768, 5.3652], [8.942, 5.3652, 3.5768], [7.1536, 3.5768, 7.1536], [7.1536, 5.3652, 8.942], [8.942, 3.5768, 8.942], [8.942, 5.3652, 7.1536], [7.1536, 7.1536, 0.0], [7.1536, 8.942, 1.7884], [8.942, 7.1536, 1.7884], [8.942, 8.942, 0.0], [7.1536, 7.1536, 3.5768], [7.1536, 8.942, 5.3652], [8.942, 7.1536, 5.3652], [8.942, 8.942, 3.5768], [7.1536, 7.1536, 7.1536], [7.1536, 8.942, 8.942], [8.942, 7.1536, 8.942], [8.942, 8.942, 7.1536]]}, "relaxed_by_dft_angstrom": {"symbols": ["Cu", "Cu", "Cu", "Cu", "Cu", "Cu", "Cu", "Cu", "Cu", "Cu", "Cu", "Cu", "Cu", "Cu", "Cu", "Cu", "Cu", "Cu", "Cu", "Cu", "Cu", "Cu", "Cu", "Cu", "Cu", "Cu", "Cu", "Cu", "Cu", "Cu", "Cu", "Cu", "Cu", "Cu", "Cu", "Cu", "Cu", "Cu", "Cu", "Cu", "Cu", "Cu", "Cu", "Cu", "Cu", "Cu", "Cu", "Cu", "Cu", "Cu", "Cu", "Cu", "Cu", "Cu", "Cu", "Cu", "Cu", "Cu", "Cu", "Cu", "Cu", "Cu", "Cu", "Cu", "Cu", "Cu", "Cu", "Cu", "Cu", "Cu", "Cu", "Cu", "Cu", "Cu", "Cu", "Cu", "Cu", "Cu", "Cu", "Cu", "Cu", "Cu", "Cu", "Cu", "Cu", "Cu", "Cu", "Cu", "Cu", "Cu", "Cu", "Cu", "Cu", "Cu", "Cu", "Cu", "Cu", "Cu", "Cu", "Cu", "Cu", "Cu", "Cu", "Cu", "Cu", "Cu", "Cu", "Cu"], "cell": [[10.7304, 0.0, 0.0], [0.0, 10.7304, 0.0], [0.0, 0.0, 10.7304]], "positions": [[-0.0, -0.0, -0.0], [-0.0, 1.7884, 1.7884], [1.7884, -0.0, 1.7884], [1.7884, 1.7884, -0.0], [-0.0, -0.0, 3.5768], [-0.0, 1.7884, 5.3652], [1.7884, -0.0, 5.3652], [1.7884, 1.7884, 3.5768], [-0.0, -0.0, 7.1536], [-0.0, 1.7884, 8.942], [1.7884, -0.0, 8.942], [1.7884, 1.7884, 7.1536], [-0.0, 3.5768, -0.0], [-0.0, 5.3652, 1.7884], [1.7884, 3.5768, 1.7884], [1.7884, 5.3652, -0.0], [-0.0, 3.5768, 3.5768], [-0.0, 5.3652, 5.3652], [1.7884, 3.5768, 5.3652], [1.7884, 5.3652, 3.5768], [-0.0, 3.5768, 7.1536], [-0.0, 5.3652, 8.942], [1.7884, 3.5768, 8.942], [1.7884, 5.3652, 7.1536], [-0.0, 7.1536, -0.0], [-0.0, 8.942, 1.7884], [1.7884, 7.1536, 1.7884], [1.7884, 8.942, -0.0], [-0.0, 7.1536, 3.5768], [-0.0, 8.942, 5.3652], [1.7884, 7.1536, 5.3652], [1.7884, 8.942, 3.5768], [-0.0, 7.1536, 7.1536], [-0.0, 8.942, 8.942], [1.7884, 7.1536, 8.942], [1.7884, 8.942, 7.1536], [3.5768, -0.0, -0.0], [3.5768, 1.7884, 1.7884], [5.3652, -0.0, 1.7884], [5.3652, 1.7884, -0.0], [3.5768, -0.0, 3.5768], [3.5768, 1.7884, 5.3652], [5.3652, -0.0, 5.3652], [5.3652, 1.7884, 3.5768], [3.5768, -0.0, 7.1536], [3.5768, 1.7884, 8.942], [5.3652, -0.0, 8.942], [5.3652, 1.7884, 7.1536], [3.5768, 3.5768, -0.0], [3.5768, 5.3652, 1.7884], [5.3652, 3.5768, 1.7884], [5.3652, 5.3652, -0.0], [3.5768, 3.5768, 3.5768], [3.5768, 5.3652, 5.3652], [5.3652, 3.5768, 5.3652], [5.3652, 5.3652, 3.5768], [3.5768, 3.5768, 7.1536], [3.5768, 5.3652, 8.942], [5.3652, 3.5768, 8.942], [5.3652, 5.3652, 7.1536], [3.5768, 7.1536, -0.0], [3.5768, 8.942, 1.7884], [5.3652, 7.1536, 1.7884], [5.3652, 8.942, -0.0], [3.5768, 7.1536, 3.5768], [3.5768, 8.942, 5.3652], [5.3652, 7.1536, 5.3652], [5.3652, 8.942, 3.5768], [3.5768, 7.1536, 7.1536], [3.5768, 8.942, 8.942], [5.3652, 7.1536, 8.942], [5.3652, 8.942, 7.1536], [7.1536, -0.0, -0.0], [7.1536, 1.7884, 1.7884], [8.942, -0.0, 1.7884], [8.942, 1.7884, -0.0], [7.1536, -0.0, 3.5768], [7.1536, 1.7884, 5.3652], [8.942, -0.0, 5.3652], [8.942, 1.7884, 3.5768], [7.1536, -0.0, 7.1536], [7.1536, 1.7884, 8.942], [8.942, -0.0, 8.942], [8.942, 1.7884, 7.1536], [7.1536, 3.5768, -0.0], [7.1536, 5.3652, 1.7884], [8.942, 3.5768, 1.7884], [8.942, 5.3652, -0.0], [7.1536, 3.5768, 3.5768], [7.1536, 5.3652, 5.3652], [8.942, 3.5768, 5.3652], [8.942, 5.3652, 3.5768], [7.1536, 3.5768, 7.1536], [7.1536, 5.3652, 8.942], [8.942, 3.5768, 8.942], [8.942, 5.3652, 7.1536], [7.1536, 7.1536, -0.0], [7.1536, 8.942, 1.7884], [8.942, 7.1536, 1.7884], [8.942, 8.942, -0.0], [7.1536, 7.1536, 3.5768], [7.1536, 8.942, 5.3652], [8.942, 7.1536, 5.3652], [8.942, 8.942, 3.5768], [7.1536, 7.1536, 7.1536], [7.1536, 8.942, 8.942], [8.942, 7.1536, 8.942], [8.942, 8.942, 7.1536]]}}, {"cell": "grain with one In", "site": "in place of one Cu, 12 neighbours at 2.61 Å and the next at 3.59", "energy_from_the_grain_eV": 0.0, "k_mesh": [6, 6, 6], "energy_eV": -715153.5686768114, "stress_GPa": [[-1.3198, 0.0, -0.0], [0.0, -1.3198, -0.0], [-0.0, -0.0, -1.3198]], "total_site_moment_bohr_magnetons": 0.0, "start_made_by": "relaxation in the learned potential PET-OMat", "start_angstrom": {"symbols": ["In", "Cu", "Cu", "Cu", "Cu", "Cu", "Cu", "Cu", "Cu", "Cu", "Cu", "Cu", "Cu", "Cu", "Cu", "Cu", "Cu", "Cu", "Cu", "Cu", "Cu", "Cu", "Cu", "Cu", "Cu", "Cu", "Cu", "Cu", "Cu", "Cu", "Cu", "Cu", "Cu", "Cu", "Cu", "Cu", "Cu", "Cu", "Cu", "Cu", "Cu", "Cu", "Cu", "Cu", "Cu", "Cu", "Cu", "Cu", "Cu", "Cu", "Cu", "Cu", "Cu", "Cu", "Cu", "Cu", "Cu", "Cu", "Cu", "Cu", "Cu", "Cu", "Cu", "Cu", "Cu", "Cu", "Cu", "Cu", "Cu", "Cu", "Cu", "Cu", "Cu", "Cu", "Cu", "Cu", "Cu", "Cu", "Cu", "Cu", "Cu", "Cu", "Cu", "Cu", "Cu", "Cu", "Cu", "Cu", "Cu", "Cu", "Cu", "Cu", "Cu", "Cu", "Cu", "Cu", "Cu", "Cu", "Cu", "Cu", "Cu", "Cu", "Cu", "Cu", "Cu", "Cu", "Cu", "Cu"], "cell": [[10.7304, 0.0, 0.0], [0.0, 10.7304, 0.0], [0.0, 0.0, 10.7304]], "positions": [[0.001142, 0.002503, 0.005775], [0.001142, 1.851136, 1.854408], [1.849774, 0.002503, 1.854408], [1.849774, 1.851136, 0.005775], [0.001142, 0.002503, 3.59202], [0.001142, 1.795147, 5.370975], [1.793785, 0.002503, 5.370975], [1.800286, 1.801647, 3.598703], [0.001142, 0.002503, 7.14993], [0.001142, 1.851136, 8.887542], [1.849774, 0.002503, 8.887542], [1.800286, 1.801647, 7.143247], [0.001142, 3.588748, 0.005775], [0.001142, 5.367703, 1.798419], [1.800286, 3.595431, 1.804919], [1.793785, 5.367703, 0.005775], [0.001142, 3.597992, 3.601264], [0.001142, 5.367703, 5.370975], [1.795733, 3.585679, 5.370975], [1.795733, 5.367703, 3.588951], [0.001142, 3.597992, 7.140686], [0.001142, 5.367703, 8.943532], [1.800286, 3.595431, 8.937031], [1.795733, 5.367703, 7.152999], [0.001142, 7.146658, 0.005775], [0.001142, 8.884271, 1.854408], [1.800286, 7.139975, 1.804919], [1.849774, 8.884271, 0.005775], [0.001142, 7.137414, 3.601264], [0.001142, 8.94026, 5.370975], [1.795733, 7.149727, 5.370975], [1.800286, 8.933759, 3.598703], [0.001142, 7.137414, 7.140686], [0.001142, 8.884271, 8.887542], [1.800286, 7.139975, 8.937031], [1.800286, 8.933759, 7.143247], [3.587386, 0.002503, 0.005775], [3.59407, 1.801647, 1.804919], [5.366342, 0.002503, 1.798419], [5.366342, 1.795147, 0.005775], [3.59663, 0.002503, 3.601264], [3.584317, 1.797095, 5.370975], [5.366342, 0.002503, 5.370975], [5.366342, 1.797095, 3.588951], [3.59663, 0.002503, 7.140686], [3.59407, 1.801647, 8.937031], [5.366342, 0.002503, 8.943532], [5.366342, 1.797095, 7.152999], [3.59663, 3.597992, 0.005775], [3.584317, 5.367703, 1.800367], [5.366342, 3.585679, 1.800367], [5.366342, 5.367703, 0.005775], [3.583712, 3.585074, 3.588346], [3.582365, 5.367703, 5.370975], [5.366342, 3.583726, 5.370975], [5.366342, 5.367703, 3.586998], [3.583712, 3.585074, 7.153605], [3.584317, 5.367703, 8.941583], [5.366342, 3.585679, 8.941583], [5.366342, 5.367703, 7.154952], [3.59663, 7.137414, 0.005775], [3.59407, 8.933759, 1.804919], [5.366342, 7.149727, 1.800367], [5.366342, 8.94026, 0.005775], [3.583712, 7.150333, 3.588346], [3.584317, 8.938311, 5.370975], [5.366342, 7.15168, 5.370975], [5.366342, 8.938311, 3.588951], [3.583712, 7.150333, 7.153605], [3.59407, 8.933759, 8.937031], [5.366342, 7.149727, 8.941583], [5.366342, 8.938311, 7.152999], [7.145297, 0.002503, 0.005775], [7.138613, 1.801647, 1.804919], [8.882909, 0.002503, 1.854408], [8.882909, 1.851136, 0.005775], [7.136053, 0.002503, 3.601264], [7.148366, 1.797095, 5.370975], [8.938898, 0.002503, 5.370975], [8.932397, 1.801647, 3.598703], [7.136053, 0.002503, 7.140686], [7.138613, 1.801647, 8.937031], [8.882909, 0.002503, 8.887542], [8.932397, 1.801647, 7.143247], [7.136053, 3.597992, 0.005775], [7.148366, 5.367703, 1.800367], [8.932397, 3.595431, 1.804919], [8.938898, 5.367703, 0.005775], [7.148971, 3.585074, 3.588346], [7.150319, 5.367703, 5.370975], [8.93695, 3.585679, 5.370975], [8.93695, 5.367703, 3.588951], [7.148971, 3.585074, 7.153605], [7.148366, 5.367703, 8.941583], [8.932397, 3.595431, 8.937031], [8.93695, 5.367703, 7.152999], [7.136053, 7.137414, 0.005775], [7.138613, 8.933759, 1.804919], [8.932397, 7.139975, 1.804919], [8.882909, 8.884271, 0.005775], [7.148971, 7.150333, 3.588346], [7.148366, 8.938311, 5.370975], [8.93695, 7.149727, 5.370975], [8.932397, 8.933759, 3.598703], [7.148971, 7.150333, 7.153605], [7.138613, 8.933759, 8.937031], [8.932397, 7.139975, 8.937031], [8.932397, 8.933759, 7.143247]]}, "relaxed_by_dft_angstrom": {"symbols": ["In", "Cu", "Cu", "Cu", "Cu", "Cu", "Cu", "Cu", "Cu", "Cu", "Cu", "Cu", "Cu", "Cu", "Cu", "Cu", "Cu", "Cu", "Cu", "Cu", "Cu", "Cu", "Cu", "Cu", "Cu", "Cu", "Cu", "Cu", "Cu", "Cu", "Cu", "Cu", "Cu", "Cu", "Cu", "Cu", "Cu", "Cu", "Cu", "Cu", "Cu", "Cu", "Cu", "Cu", "Cu", "Cu", "Cu", "Cu", "Cu", "Cu", "Cu", "Cu", "Cu", "Cu", "Cu", "Cu", "Cu", "Cu", "Cu", "Cu", "Cu", "Cu", "Cu", "Cu", "Cu", "Cu", "Cu", "Cu", "Cu", "Cu", "Cu", "Cu", "Cu", "Cu", "Cu", "Cu", "Cu", "Cu", "Cu", "Cu", "Cu", "Cu", "Cu", "Cu", "Cu", "Cu", "Cu", "Cu", "Cu", "Cu", "Cu", "Cu", "Cu", "Cu", "Cu", "Cu", "Cu", "Cu", "Cu", "Cu", "Cu", "Cu", "Cu", "Cu", "Cu", "Cu", "Cu", "Cu"], "cell": [[10.7304, 0.0, 0.0], [0.0, 10.7304, 0.0], [0.0, 0.0, 10.7304]], "positions": [[0.001142, 0.002503, 0.005775], [0.001142, 1.851136, 1.854408], [1.849774, 0.002503, 1.854408], [1.849774, 1.851136, 0.005775], [0.001142, 0.002503, 3.59202], [0.001142, 1.795147, 5.370975], [1.793785, 0.002503, 5.370975], [1.800286, 1.801647, 3.598703], [0.001142, 0.002503, 7.14993], [0.001142, 1.851136, 8.887542], [1.849774, 0.002503, 8.887542], [1.800286, 1.801647, 7.143247], [0.001142, 3.588748, 0.005775], [0.001142, 5.367703, 1.798419], [1.800286, 3.595431, 1.804919], [1.793785, 5.367703, 0.005775], [0.001142, 3.597992, 3.601264], [0.001142, 5.367703, 5.370975], [1.795734, 3.585679, 5.370975], [1.795734, 5.367703, 3.588951], [0.001142, 3.597992, 7.140686], [0.001142, 5.367703, 8.943532], [1.800286, 3.595431, 8.937031], [1.795734, 5.367703, 7.152999], [0.001142, 7.146658, 0.005775], [0.001142, 8.88427, 1.854408], [1.800286, 7.139975, 1.804919], [1.849774, 8.88427, 0.005775], [0.001142, 7.137414, 3.601264], [0.001142, 8.94026, 5.370975], [1.795734, 7.149727, 5.370975], [1.800286, 8.933759, 3.598703], [0.001142, 7.137414, 7.140686], [0.001142, 8.88427, 8.887542], [1.800286, 7.139975, 8.937031], [1.800286, 8.933759, 7.143247], [3.587387, 0.002503, 0.005775], [3.59407, 1.801647, 1.804919], [5.366342, 0.002503, 1.798419], [5.366342, 1.795147, 0.005775], [3.596631, 0.002503, 3.601264], [3.584318, 1.797095, 5.370975], [5.366342, 0.002503, 5.370975], [5.366342, 1.797095, 3.588951], [3.596631, 0.002503, 7.140686], [3.59407, 1.801647, 8.937031], [5.366342, 0.002503, 8.943532], [5.366342, 1.797095, 7.152999], [3.596631, 3.597992, 0.005775], [3.584318, 5.367703, 1.800367], [5.366342, 3.585679, 1.800367], [5.366342, 5.367703, 0.005775], [3.583712, 3.585074, 3.588346], [3.582365, 5.367703, 5.370975], [5.366342, 3.583726, 5.370975], [5.366342, 5.367703, 3.586998], [3.583712, 3.585074, 7.153605], [3.584318, 5.367703, 8.941583], [5.366342, 3.585679, 8.941583], [5.366342, 5.367703, 7.154952], [3.596631, 7.137414, 0.005775], [3.59407, 8.933759, 1.804919], [5.366342, 7.149727, 1.800367], [5.366342, 8.94026, 0.005775], [3.583712, 7.150333, 3.588346], [3.584318, 8.938311, 5.370975], [5.366342, 7.15168, 5.370975], [5.366342, 8.938311, 3.588951], [3.583712, 7.150333, 7.153605], [3.59407, 8.933759, 8.937031], [5.366342, 7.149727, 8.941583], [5.366342, 8.938311, 7.152999], [7.145297, 0.002503, 0.005775], [7.138614, 1.801647, 1.804919], [8.882909, 0.002503, 1.854408], [8.882909, 1.851136, 0.005775], [7.136053, 0.002503, 3.601264], [7.148366, 1.797095, 5.370975], [8.938898, 0.002503, 5.370975], [8.932398, 1.801647, 3.598703], [7.136053, 0.002503, 7.140686], [7.138614, 1.801647, 8.937031], [8.882909, 0.002503, 8.887542], [8.932398, 1.801647, 7.143247], [7.136053, 3.597992, 0.005775], [7.148366, 5.367703, 1.800367], [8.932398, 3.595431, 1.804919], [8.938898, 5.367703, 0.005775], [7.148971, 3.585074, 3.588346], [7.150319, 5.367703, 5.370975], [8.93695, 3.585679, 5.370975], [8.93695, 5.367703, 3.588951], [7.148971, 3.585074, 7.153605], [7.148366, 5.367703, 8.941583], [8.932398, 3.595431, 8.937031], [8.93695, 5.367703, 7.152999], [7.136053, 7.137414, 0.005775], [7.138614, 8.933759, 1.804919], [8.932398, 7.139975, 1.804919], [8.882909, 8.88427, 0.005775], [7.148971, 7.150333, 3.588346], [7.148366, 8.938311, 5.370975], [8.93695, 7.149727, 5.370975], [8.932398, 8.933759, 3.598703], [7.148971, 7.150333, 7.153605], [7.138614, 8.933759, 8.937031], [8.932398, 7.139975, 8.937031], [8.932398, 8.933759, 7.143247]]}}, {"cell": "clean Σ5(210) tilt boundary", "dft_version": "0.2.0", "k_mesh": [5, 4, 2], "energy_eV": -583541.2245810655, "stress_GPa": [[1.6863, 0.0022, -0.0422], [0.0022, 2.2322, -0.0148], [-0.0422, -0.0148, 0.4077]], "total_site_moment_bohr_magnetons": 0.0, "start_made_by": "relaxation in the learned potential PET-OMat", "start_angstrom": {"symbols": ["Cu", "Cu", "Cu", "Cu", "Cu", "Cu", "Cu", "Cu", "Cu", "Cu", "Cu", "Cu", "Cu", "Cu", "Cu", "Cu", "Cu", "Cu", "Cu", "Cu", "Cu", "Cu", "Cu", "Cu", "Cu", "Cu", "Cu", "Cu", "Cu", "Cu", "Cu", "Cu", "Cu", "Cu", "Cu", "Cu", "Cu", "Cu", "Cu", "Cu", "Cu", "Cu", "Cu", "Cu", "Cu", "Cu", "Cu", "Cu", "Cu", "Cu", "Cu", "Cu", "Cu", "Cu", "Cu", "Cu", "Cu", "Cu", "Cu", "Cu", "Cu", "Cu", "Cu", "Cu", "Cu", "Cu", "Cu", "Cu", "Cu", "Cu", "Cu", "Cu", "Cu", "Cu", "Cu", "Cu", "Cu", "Cu", "Cu", "Cu", "Cu", "Cu", "Cu", "Cu", "Cu", "Cu", "Cu", "Cu"], "cell": [[7.1536, 0.0, 0.0], [0.0, 7.997968, -0.0], [1.758593, 0.866447, 18.300013]], "positions": [[3.562939, 0.94351, 14.136372], [5.345896, 2.512504, 15.267033], [3.558247, 4.099285, 15.811182], [3.557075, 1.659672, 16.693875], [5.344671, 3.305756, 17.542357], [7.162472, 0.019972, 0.011272], [1.796867, 1.599619, 0.7802], [3.584463, 3.245703, 1.628682], [3.583291, 0.806091, 2.511375], [1.795642, 2.392871, 3.055524], [1.790199, 7.960849, 4.186185], [5.35631, 2.478692, 12.999108], [3.5673, 4.066663, 12.468196], [3.568505, 1.630725, 11.571535], [5.35801, 3.269943, 10.727348], [1.781552, 0.850951, 9.980081], [3.570769, 2.452688, 9.161279], [5.359986, 4.054424, 8.342476], [1.783528, 1.635432, 7.595209], [3.573033, 3.27465, 6.751022], [3.574239, 0.838712, 5.854361], [1.785228, 2.426683, 5.32345], [5.351339, 4.942494, 14.136372], [7.134296, 6.511488, 15.267033], [5.346647, 8.098268, 15.811182], [5.345475, 5.658656, 16.693875], [7.133071, 7.30474, 17.542357], [1.797272, 4.018956, 0.011272], [3.585267, 5.598603, 0.7802], [5.372863, 7.244687, 1.628682], [5.371691, 4.805074, 2.511375], [3.584042, 6.391855, 3.055524], [3.578599, 3.961865, 4.186185], [7.14471, 6.477676, 12.999108], [5.3557, 8.065647, 12.468196], [5.356905, 5.629709, 11.571535], [7.14641, 7.268927, 10.727348], [3.569952, 4.849935, 9.980081], [5.359169, 6.451671, 9.161279], [7.148386, 8.053408, 8.342476], [3.571928, 5.634416, 7.595209], [5.361433, 7.273634, 6.751022], [5.362639, 4.837696, 5.854361], [3.573628, 6.425667, 5.32345], [7.139739, 0.94351, 14.136372], [1.769096, 2.512504, 15.267033], [7.135047, 4.099285, 15.811182], [7.133875, 1.659672, 16.693875], [1.767871, 3.305756, 17.542357], [3.585672, 0.019972, 0.011272], [5.373667, 1.599619, 0.7802], [7.161263, 3.245703, 1.628682], [7.160091, 0.806091, 2.511375], [5.372442, 2.392871, 3.055524], [5.366999, 7.960849, 4.186185], [1.77951, 2.478692, 12.999108], [7.1441, 4.066663, 12.468196], [7.145305, 1.630725, 11.571535], [1.78121, 3.269943, 10.727348], [5.358352, 0.850951, 9.980081], [7.147569, 2.452688, 9.161279], [1.783186, 4.054424, 8.342476], [5.360328, 1.635432, 7.595209], [7.149833, 3.27465, 6.751022], [7.151039, 0.838712, 5.854361], [5.362028, 2.426683, 5.32345], [1.774539, 4.942494, 14.136372], [3.557496, 6.511488, 15.267033], [1.769847, 8.098268, 15.811182], [1.768675, 5.658656, 16.693875], [3.556271, 7.30474, 17.542357], [5.374072, 4.018956, 0.011272], [7.162067, 5.598603, 0.7802], [1.796063, 7.244687, 1.628682], [1.794891, 4.805074, 2.511375], [7.160842, 6.391855, 3.055524], [7.155399, 3.961865, 4.186185], [3.56791, 6.477676, 12.999108], [1.7789, 8.065647, 12.468196], [1.780105, 5.629709, 11.571535], [3.56961, 7.268927, 10.727348], [7.146752, 4.849935, 9.980081], [1.782369, 6.451671, 9.161279], [3.571586, 8.053408, 8.342476], [7.148728, 5.634416, 7.595209], [1.784633, 7.273634, 6.751022], [1.785839, 4.837696, 5.854361], [7.150428, 6.425667, 5.32345]]}, "relaxed_by_dft_angstrom": {"symbols": ["Cu", "Cu", "Cu", "Cu", "Cu", "Cu", "Cu", "Cu", "Cu", "Cu", "Cu", "Cu", "Cu", "Cu", "Cu", "Cu", "Cu", "Cu", "Cu", "Cu", "Cu", "Cu", "Cu", "Cu", "Cu", "Cu", "Cu", "Cu", "Cu", "Cu", "Cu", "Cu", "Cu", "Cu", "Cu", "Cu", "Cu", "Cu", "Cu", "Cu", "Cu", "Cu", "Cu", "Cu", "Cu", "Cu", "Cu", "Cu", "Cu", "Cu", "Cu", "Cu", "Cu", "Cu", "Cu", "Cu", "Cu", "Cu", "Cu", "Cu", "Cu", "Cu", "Cu", "Cu", "Cu", "Cu", "Cu", "Cu", "Cu", "Cu", "Cu", "Cu", "Cu", "Cu", "Cu", "Cu", "Cu", "Cu", "Cu", "Cu", "Cu", "Cu", "Cu", "Cu", "Cu", "Cu", "Cu", "Cu"], "cell": [[7.1536, 0.0, 0.0], [0.0, 7.997968, 0.0], [1.758593, 0.866447, 18.300013]], "positions": [[3.562939, 0.94351, 14.136372], [5.345896, 2.512504, 15.267033], [3.558247, 4.099284, 15.811182], [3.557075, 1.659672, 16.693875], [5.344671, 3.305756, 17.542357], [7.162473, 0.019972, 0.011272], [1.796867, 1.599619, 0.7802], [3.584463, 3.245703, 1.628682], [3.583291, 0.806091, 2.511375], [1.795642, 2.392871, 3.055524], [1.790199, 7.960849, 4.186185], [5.35631, 2.478692, 12.999108], [3.5673, 4.066663, 12.468196], [3.568505, 1.630725, 11.571535], [5.35801, 3.269943, 10.727348], [1.781552, 0.850951, 9.980081], [3.570769, 2.452687, 9.161279], [5.359986, 4.054424, 8.342476], [1.783528, 1.635432, 7.595209], [3.573033, 3.27465, 6.751022], [3.574239, 0.838712, 5.854361], [1.785228, 2.426683, 5.32345], [5.351339, 4.942494, 14.136372], [7.134296, 6.511488, 15.267033], [5.346647, 8.098268, 15.811182], [5.345475, 5.658656, 16.693875], [7.133071, 7.30474, 17.542357], [1.797273, 4.018956, 0.011272], [3.585267, 5.598603, 0.7802], [5.372863, 7.244687, 1.628682], [5.371691, 4.805075, 2.511375], [3.584042, 6.391855, 3.055524], [3.578599, 3.961865, 4.186185], [7.14471, 6.477676, 12.999108], [5.3557, 8.065647, 12.468196], [5.356905, 5.629709, 11.571535], [7.14641, 7.268927, 10.727348], [3.569952, 4.849935, 9.980081], [5.359169, 6.451672, 9.161279], [7.148386, 8.053408, 8.342476], [3.571928, 5.634416, 7.595209], [5.361433, 7.273634, 6.751022], [5.362639, 4.837696, 5.854361], [3.573628, 6.425667, 5.32345], [7.139739, 0.94351, 14.136372], [1.769096, 2.512504, 15.267033], [7.135047, 4.099284, 15.811182], [7.133875, 1.659672, 16.693875], [1.767871, 3.305756, 17.542357], [3.585673, 0.019972, 0.011272], [5.373667, 1.599619, 0.7802], [7.161263, 3.245703, 1.628682], [7.160091, 0.806091, 2.511375], [5.372442, 2.392871, 3.055524], [5.366999, 7.960849, 4.186185], [1.77951, 2.478692, 12.999108], [7.1441, 4.066663, 12.468196], [7.145305, 1.630725, 11.571535], [1.78121, 3.269943, 10.727348], [5.358352, 0.850951, 9.980081], [7.147569, 2.452687, 9.161279], [1.783186, 4.054424, 8.342476], [5.360328, 1.635432, 7.595209], [7.149833, 3.27465, 6.751022], [7.151039, 0.838712, 5.854361], [5.362028, 2.426683, 5.32345], [1.774539, 4.942494, 14.136372], [3.557496, 6.511488, 15.267033], [1.769847, 8.098268, 15.811182], [1.768675, 5.658656, 16.693875], [3.556271, 7.30474, 17.542357], [5.374073, 4.018956, 0.011272], [7.162067, 5.598603, 0.7802], [1.796063, 7.244687, 1.628682], [1.794891, 4.805075, 2.511375], [7.160842, 6.391855, 3.055524], [7.155399, 3.961865, 4.186185], [3.56791, 6.477676, 12.999108], [1.7789, 8.065647, 12.468196], [1.780105, 5.629709, 11.571535], [3.56961, 7.268927, 10.727348], [7.146752, 4.849935, 9.980081], [1.782369, 6.451672, 9.161279], [3.571586, 8.053408, 8.342476], [7.148728, 5.634416, 7.595209], [1.784633, 7.273634, 6.751022], [1.785839, 4.837696, 5.854361], [7.150428, 6.425667, 5.32345]]}}, {"cell": "Σ5(210) tilt boundary with one In", "site": "in place of one Cu, 0.0 Å from site 3, 12 neighbours at 2.69–2.75 Å and the next at 3.53", "energy_from_the_grain_eV": -0.925, "k_mesh": [5, 4, 2], "energy_eV": -582522.3477650228, "stress_GPa": [[0.6511, 0.0055, -0.0705], [0.0055, 1.0488, 0.0202], [-0.0705, 0.0202, -1.1403]], "total_site_moment_bohr_magnetons": 0.0, "start_made_by": "relaxation in the learned potential PET-OMat", "start_angstrom": {"symbols": ["Cu", "Cu", "Cu", "Cu", "Cu", "Cu", "Cu", "Cu", "Cu", "Cu", "Cu", "Cu", "Cu", "Cu", "Cu", "Cu", "Cu", "Cu", "Cu", "Cu", "Cu", "Cu", "Cu", "Cu", "Cu", "Cu", "Cu", "Cu", "Cu", "Cu", "Cu", "Cu", "Cu", "Cu", "Cu", "Cu", "Cu", "Cu", "Cu", "Cu", "Cu", "Cu", "Cu", "Cu", "Cu", "Cu", "Cu", "Cu", "Cu", "Cu", "Cu", "Cu", "Cu", "Cu", "Cu", "Cu", "Cu", "Cu", "Cu", "Cu", "Cu", "Cu", "Cu", "Cu", "Cu", "Cu", "Cu", "Cu", "Cu", "Cu", "Cu", "Cu", "Cu", "Cu", "Cu", "Cu", "In", "Cu", "Cu", "Cu", "Cu", "Cu", "Cu", "Cu", "Cu", "Cu", "Cu", "Cu"], "cell": [[7.1536, 0.0, 0.0], [0.0, 7.997968, 0.0], [1.758593, 0.866447, 18.300013]], "positions": [[3.563058, 0.938839, 14.140473], [5.34646, 2.500938, 15.262687], [3.559052, 4.09213, 15.779114], [3.554466, 1.65871, 16.680031], [5.344791, 3.306876, 17.511703], [7.1624, 0.031514, 0.002997], [1.799255, 1.607147, 0.756155], [3.583895, 3.248493, 1.565791], [3.582312, 0.783287, 2.465649], [1.866592, 2.381129, 3.04173], [1.803336, 7.97849, 4.190693], [5.355631, 2.470999, 13.007827], [3.56709, 4.059676, 12.490285], [3.568519, 1.620871, 11.595295], [5.358223, 3.267767, 10.757511], [1.780034, 0.848724, 10.012087], [3.57069, 2.448953, 9.207903], [5.361018, 4.05598, 8.399722], [1.785865, 1.63784, 7.634813], [3.573082, 3.270214, 6.826966], [3.574522, 0.807847, 5.911795], [1.85753, 2.404407, 5.35204], [5.351706, 4.944614, 14.133857], [7.135577, 6.510818, 15.263056], [5.346444, 8.092395, 15.801166], [5.345648, 5.659135, 16.671302], [7.139019, 7.312875, 17.528825], [1.79634, 4.021487, -0.041032], [3.584903, 5.621602, 0.743243], [5.372142, 7.264279, 1.608502], [5.33171, 4.826029, 2.396602], [3.58375, 6.400144, 3.052536], [3.578857, 4.009343, 4.191001], [7.144, 6.472221, 13.002762], [5.35534, 8.057303, 12.489501], [5.357434, 5.626217, 11.585827], [7.146334, 7.268612, 10.742981], [3.56999, 4.851278, 10.012329], [5.362902, 6.457383, 9.185596], [7.148479, 8.061549, 8.363736], [3.572187, 5.654795, 7.639069], [5.362136, 7.286687, 6.77924], [5.321571, 4.852673, 5.976237], [3.573358, 6.427171, 5.331911], [7.140499, 0.938807, 14.140869], [1.769082, 2.503684, 15.260488], [7.134771, 4.0926, 15.779106], [7.136543, 1.658301, 16.679944], [1.767755, 3.304547, 17.512771], [3.585629, 0.029568, -0.017662], [5.370982, 1.607052, 0.756129], [7.161434, 3.224333, 1.566593], [7.160153, 0.842433, 2.50835], [5.29987, 2.379689, 3.041134], [5.353984, 7.978113, 4.190743], [1.779934, 2.470295, 13.006242], [7.144252, 4.059461, 12.491289], [7.145018, 1.621877, 11.596322], [1.780436, 3.267947, 10.75667], [5.359849, 0.848668, 10.011943], [7.147282, 2.447122, 9.205719], [1.782019, 4.056447, 8.399546], [5.357978, 1.637624, 7.63437], [7.149672, 3.246419, 6.82542], [7.151055, 0.865455, 5.870436], [5.290935, 2.405346, 5.35169], [1.774788, 4.944128, 14.132956], [3.556201, 6.510102, 15.263464], [1.770117, 8.094153, 15.803818], [1.768444, 5.656778, 16.672871], [3.550362, 7.313148, 17.528675], [5.37494, 4.02131, -0.04072], [7.161994, 5.606731, 0.76031], [1.795975, 7.263829, 1.608357], [1.834536, 4.825948, 2.397835], [7.160307, 6.453331, 3.037746], [7.154922, 3.975117, 4.191082], [3.568155, 6.47083, 13.003397], [1.779017, 8.05664, 12.489744], [1.779433, 5.626119, 11.586227], [3.569492, 7.266897, 10.745193], [7.146642, 4.850355, 10.010907], [1.778609, 6.457348, 9.18553], [3.571618, 8.061021, 8.379881], [7.148496, 5.640803, 7.623821], [1.783911, 7.287193, 6.778992], [1.826627, 4.852302, 5.976893], [7.150828, 6.474346, 5.34512]]}, "relaxed_by_dft_angstrom": {"symbols": ["Cu", "Cu", "Cu", "Cu", "Cu", "Cu", "Cu", "Cu", "Cu", "Cu", "Cu", "Cu", "Cu", "Cu", "Cu", "Cu", "Cu", "Cu", "Cu", "Cu", "Cu", "Cu", "Cu", "Cu", "Cu", "Cu", "Cu", "Cu", "Cu", "Cu", "Cu", "Cu", "Cu", "Cu", "Cu", "Cu", "Cu", "Cu", "Cu", "Cu", "Cu", "Cu", "Cu", "Cu", "Cu", "Cu", "Cu", "Cu", "Cu", "Cu", "Cu", "Cu", "Cu", "Cu", "Cu", "Cu", "Cu", "Cu", "Cu", "Cu", "Cu", "Cu", "Cu", "Cu", "Cu", "Cu", "Cu", "Cu", "Cu", "Cu", "Cu", "Cu", "Cu", "Cu", "Cu", "Cu", "In", "Cu", "Cu", "Cu", "Cu", "Cu", "Cu", "Cu", "Cu", "Cu", "Cu", "Cu"], "cell": [[7.1536, 0.0, 0.0], [0.0, 7.997968, 0.0], [1.758593, 0.866447, 18.300013]], "positions": [[3.563058, 0.938839, 14.140473], [5.34646, 2.500938, 15.262687], [3.559052, 4.09213, 15.779114], [3.554466, 1.65871, 16.680031], [5.344791, 3.306876, 17.511703], [7.1624, 0.031514, 0.002997], [1.799255, 1.607147, 0.756155], [3.583895, 3.248493, 1.565791], [3.582312, 0.783287, 2.465649], [1.866592, 2.381129, 3.04173], [1.803336, 7.97849, 4.190693], [5.355631, 2.470999, 13.007827], [3.56709, 4.059676, 12.490285], [3.568519, 1.620871, 11.595295], [5.358223, 3.267767, 10.757511], [1.780034, 0.848724, 10.012087], [3.57069, 2.448953, 9.207903], [5.361018, 4.05598, 8.399722], [1.785865, 1.63784, 7.634813], [3.573082, 3.270214, 6.826966], [3.574522, 0.807847, 5.911795], [1.85753, 2.404407, 5.35204], [5.351706, 4.944614, 14.133857], [7.135577, 6.510818, 15.263056], [5.346444, 8.092395, 15.801166], [5.345648, 5.659135, 16.671302], [7.139019, 7.312875, 17.528825], [1.79634, 4.021487, -0.041032], [3.584903, 5.621602, 0.743243], [5.372142, 7.264279, 1.608502], [5.33171, 4.826029, 2.396602], [3.58375, 6.400144, 3.052536], [3.578857, 4.009343, 4.191001], [7.144, 6.472221, 13.002762], [5.35534, 8.057303, 12.489501], [5.357434, 5.626217, 11.585827], [7.146334, 7.268612, 10.742981], [3.56999, 4.851278, 10.012329], [5.362902, 6.457383, 9.185596], [7.148479, 8.061549, 8.363736], [3.572187, 5.654795, 7.639069], [5.362136, 7.286687, 6.77924], [5.321571, 4.852673, 5.976237], [3.573358, 6.427171, 5.331911], [7.140499, 0.938807, 14.140869], [1.769082, 2.503684, 15.260488], [7.134771, 4.0926, 15.779106], [7.136543, 1.658301, 16.679944], [1.767755, 3.304547, 17.512771], [3.585629, 0.029568, -0.017662], [5.370982, 1.607052, 0.756129], [7.161434, 3.224333, 1.566593], [7.160153, 0.842433, 2.50835], [5.29987, 2.379689, 3.041134], [5.353984, 7.978113, 4.190743], [1.779934, 2.470295, 13.006242], [7.144252, 4.059461, 12.491289], [7.145018, 1.621877, 11.596322], [1.780436, 3.267947, 10.75667], [5.359849, 0.848668, 10.011943], [7.147282, 2.447122, 9.205719], [1.782019, 4.056447, 8.399546], [5.357978, 1.637624, 7.63437], [7.149672, 3.246419, 6.82542], [7.151055, 0.865455, 5.870436], [5.290935, 2.405346, 5.35169], [1.774788, 4.944128, 14.132956], [3.556201, 6.510102, 15.263464], [1.770117, 8.094153, 15.803818], [1.768444, 5.656778, 16.672871], [3.550362, 7.313148, 17.528675], [5.37494, 4.02131, -0.04072], [7.161994, 5.606731, 0.76031], [1.795975, 7.263829, 1.608357], [1.834536, 4.825948, 2.397835], [7.160307, 6.453331, 3.037746], [7.154922, 3.975117, 4.191082], [3.568155, 6.47083, 13.003397], [1.779017, 8.05664, 12.489744], [1.779433, 5.626119, 11.586227], [3.569492, 7.266897, 10.745193], [7.146642, 4.850355, 10.010907], [1.778609, 6.457348, 9.18553], [3.571618, 8.061021, 8.379881], [7.148496, 5.640803, 7.623821], [1.783911, 7.287193, 6.778992], [1.826627, 4.852302, 5.976893], [7.150828, 6.474346, 5.34512]]}}, {"cell": "Σ5(210) tilt boundary with one In", "site": "in place of one Cu, 0.4 Å from site 2, 15 neighbours at 2.55–3.22 Å and the next at 3.60", "energy_from_the_grain_eV": -0.636, "k_mesh": [5, 4, 2], "energy_eV": -582522.0835167893, "stress_GPa": [[0.548, 0.006, -0.0704], [0.006, 0.6103, -0.3402], [-0.0704, -0.3402, -0.5802]], "total_site_moment_bohr_magnetons": 0.0, "start_made_by": "relaxation in the learned potential PET-OMat", "start_angstrom": {"symbols": ["Cu", "Cu", "Cu", "Cu", "Cu", "Cu", "Cu", "Cu", "Cu", "Cu", "Cu", "Cu", "Cu", "Cu", "Cu", "Cu", "Cu", "Cu", "Cu", "Cu", "Cu", "Cu", "Cu", "Cu", "Cu", "Cu", "Cu", "Cu", "Cu", "Cu", "Cu", "Cu", "Cu", "Cu", "Cu", "Cu", "Cu", "Cu", "Cu", "Cu", "Cu", "Cu", "Cu", "Cu", "Cu", "Cu", "Cu", "Cu", "Cu", "Cu", "Cu", "Cu", "Cu", "Cu", "Cu", "Cu", "Cu", "Cu", "Cu", "Cu", "Cu", "Cu", "Cu", "Cu", "Cu", "Cu", "Cu", "Cu", "Cu", "Cu", "Cu", "Cu", "Cu", "Cu", "Cu", "Cu", "Cu", "Cu", "Cu", "Cu", "Cu", "Cu", "Cu", "Cu", "Cu", "Cu", "In", "Cu"], "cell": [[7.1536, 0.0, 0.0], [0.0, 7.997968, 0.0], [1.758593, 0.866447, 18.300013]], "positions": [[3.564264, 0.938409, 14.141575], [5.345873, 2.410438, 15.273094], [3.55885, 3.99906, 15.786228], [3.556939, 1.552219, 16.691361], [5.343481, 3.195908, 17.528939], [7.16303, -0.094356, 0.007313], [1.795957, 1.478834, 0.766918], [3.582705, 3.114846, 1.58825], [3.568054, 0.681538, 2.486507], [1.794949, 2.272154, 3.045121], [1.790546, 7.945933, 4.214384], [5.356371, 2.560075, 13.014693], [3.565606, 4.14623, 12.470185], [3.569966, 1.718184, 11.59425], [5.358024, 3.366359, 10.745669], [1.781567, 0.953791, 10.021531], [3.567912, 2.566637, 9.192285], [5.360021, 4.17178, 8.359907], [1.783559, 1.754872, 7.638684], [3.573929, 3.366395, 6.770881], [3.590035, 0.965194, 5.925406], [1.785736, 2.420229, 5.322036], [5.350999, 4.938644, 14.14515], [7.134061, 6.415692, 15.292852], [5.34664, 7.998556, 15.798363], [5.344164, 5.558533, 16.702866], [7.13282, 7.202007, 17.56209], [1.796692, 3.908329, -0.006374], [3.580707, 5.493199, 0.794925], [5.372429, 7.132324, 1.656443], [5.371034, 4.693774, 2.433143], [3.581371, 6.253464, 3.108056], [3.680075, 3.792488, 4.079601], [7.14428, 6.55232, 13.031389], [5.355239, 8.142982, 12.479188], [5.357249, 5.711547, 11.602047], [7.150914, 7.359738, 10.766856], [3.567938, 4.95257, 9.997449], [5.359034, 6.55172, 9.222225], [7.166579, 8.167561, 8.400343], [3.584662, 5.749716, 7.612385], [5.361967, 7.424905, 6.895979], [5.362815, 4.89284, 5.838455], [3.743301, 6.654448, 5.359694], [7.138562, 0.939864, 14.141218], [1.770512, 2.410247, 15.273303], [7.135284, 3.998375, 15.783391], [7.134194, 1.550663, 16.689158], [1.76839, 3.196155, 17.528951], [3.584444, -0.094148, 0.007892], [5.373275, 1.474763, 0.761557], [7.161483, 3.114545, 1.588648], [7.173288, 0.682052, 2.487469], [5.370482, 2.267235, 3.02672], [5.367197, 8.04199, 4.156801], [1.779322, 2.558414, 13.015575], [7.145581, 4.146452, 12.470963], [7.143746, 1.718468, 11.593756], [1.780878, 3.367847, 10.750218], [5.358454, 0.949631, 10.010114], [7.1505, 2.566762, 9.191879], [1.783942, 4.171139, 8.359873], [5.360755, 1.769079, 7.646905], [7.149858, 3.366988, 6.770715], [7.135328, 0.964309, 5.924657], [5.363292, 2.472977, 5.329714], [1.774538, 4.939885, 14.145519], [3.558356, 6.415166, 15.289171], [1.770049, 7.997701, 15.796308], [1.769781, 5.558857, 16.702658], [3.55583, 7.202256, 17.555481], [5.373786, 3.906114, -0.016409], [7.16527, 5.493099, 0.795469], [1.794859, 7.121282, 1.649284], [1.794365, 4.671491, 2.47627], [7.161758, 6.253339, 3.109064], [7.054887, 3.790339, 4.080027], [3.567765, 6.55155, 13.028967], [1.77865, 8.143069, 12.485828], [1.779443, 5.716885, 11.596333], [3.564572, 7.359994, 10.766247], [7.148808, 4.952174, 9.997378], [1.782357, 6.553951, 9.184929], [3.553764, 8.167426, 8.399956], [7.136217, 5.749682, 7.613119], [1.785002, 7.405561, 6.768815], [1.787674, 5.02555, 5.449104], [6.983361, 6.652427, 5.360415]]}, "relaxed_by_dft_angstrom": {"symbols": ["Cu", "Cu", "Cu", "Cu", "Cu", "Cu", "Cu", "Cu", "Cu", "Cu", "Cu", "Cu", "Cu", "Cu", "Cu", "Cu", "Cu", "Cu", "Cu", "Cu", "Cu", "Cu", "Cu", "Cu", "Cu", "Cu", "Cu", "Cu", "Cu", "Cu", "Cu", "Cu", "Cu", "Cu", "Cu", "Cu", "Cu", "Cu", "Cu", "Cu", "Cu", "Cu", "Cu", "Cu", "Cu", "Cu", "Cu", "Cu", "Cu", "Cu", "Cu", "Cu", "Cu", "Cu", "Cu", "Cu", "Cu", "Cu", "Cu", "Cu", "Cu", "Cu", "Cu", "Cu", "Cu", "Cu", "Cu", "Cu", "Cu", "Cu", "Cu", "Cu", "Cu", "Cu", "Cu", "Cu", "Cu", "Cu", "Cu", "Cu", "Cu", "Cu", "Cu", "Cu", "Cu", "Cu", "In", "Cu"], "cell": [[7.1536, 0.0, 0.0], [0.0, 7.997968, 0.0], [1.758593, 0.866447, 18.300013]], "positions": [[3.563647, 0.926803, 14.140324], [5.345359, 2.40353, 15.269545], [3.558357, 3.993592, 15.797803], [3.556722, 1.550022, 16.69182], [5.343406, 3.193105, 17.527425], [7.163436, -0.093419, 0.010799], [1.795562, 1.484258, 0.767692], [3.582262, 3.119328, 1.589718], [3.566737, 0.690914, 2.479694], [1.795171, 2.278777, 3.047938], [1.790245, 7.946664, 4.21351], [5.357392, 2.553743, 13.014379], [3.567001, 4.139957, 12.459561], [3.571026, 1.717086, 11.595438], [5.358108, 3.364412, 10.743831], [1.782188, 0.955924, 10.021679], [3.566612, 2.568106, 9.1902], [5.360121, 4.175009, 8.361663], [1.78398, 1.756016, 7.636053], [3.575245, 3.366106, 6.770005], [3.590582, 0.965447, 5.936268], [1.785153, 2.414074, 5.318367], [5.351416, 4.929506, 14.141794], [7.134766, 6.411415, 15.289255], [5.346715, 7.992825, 15.816351], [5.343909, 5.554905, 16.700098], [7.133055, 7.199485, 17.562424], [1.796554, 3.909093, -0.004703], [3.579646, 5.495766, 0.794765], [5.372703, 7.138137, 1.659295], [5.370823, 4.702404, 2.422684], [3.580053, 6.26271, 3.107386], [3.685364, 3.808175, 4.080698], [7.144126, 6.544437, 13.030367], [5.355663, 8.136897, 12.467619], [5.35727, 5.710956, 11.602011], [7.151269, 7.357749, 10.763032], [3.566208, 4.952973, 9.999448], [5.359067, 6.552107, 9.219484], [7.16828, 8.17049, 8.39814], [3.585322, 5.753298, 7.613868], [5.362198, 7.42787, 6.89687], [5.362664, 4.894475, 5.860943], [3.748656, 6.654435, 5.356659], [7.138176, 0.92619, 14.139449], [1.770395, 2.404676, 15.269207], [7.135244, 3.99358, 15.795797], [7.134302, 1.549694, 16.688848], [1.769061, 3.193187, 17.527812], [3.583748, -0.093475, 0.010911], [5.373166, 1.480197, 0.762272], [7.161577, 3.119087, 1.590875], [7.174391, 0.691186, 2.481419], [5.370045, 2.276463, 3.028533], [5.366021, 8.046762, 4.154513], [1.779218, 2.551838, 13.01418], [7.144708, 4.140758, 12.457028], [7.14319, 1.716893, 11.594526], [1.781528, 3.365606, 10.74819], [5.358309, 0.951398, 10.0086], [7.152461, 2.568199, 9.190326], [1.78391, 4.17208, 8.358519], [5.360438, 1.773795, 7.646249], [7.148428, 3.366072, 6.770906], [7.134504, 0.964984, 5.936551], [5.363278, 2.471227, 5.327927], [1.774163, 4.929773, 14.141725], [3.557886, 6.410723, 15.285089], [1.769758, 7.993051, 15.814164], [1.770347, 5.555291, 16.70084], [3.55585, 7.199373, 17.554532], [5.373992, 3.906681, -0.01777], [7.166035, 5.495872, 0.796166], [1.794712, 7.124484, 1.648993], [1.794331, 4.677383, 2.473986], [7.163159, 6.262115, 3.108838], [7.048784, 3.806203, 4.081035], [3.568766, 6.544808, 13.028148], [1.778583, 8.137094, 12.473137], [1.779988, 5.715917, 11.59827], [3.564487, 7.358142, 10.762571], [7.151084, 4.953031, 9.998188], [1.78262, 6.554551, 9.183006], [3.552386, 8.170187, 8.3978], [7.136017, 5.753196, 7.613747], [1.78483, 7.407825, 6.765712], [1.786949, 5.024409, 5.472228], [6.977342, 6.653618, 5.356512]]}}, {"cell": "Σ5(210) tilt boundary with one In", "site": "in place of one Cu, 0.2 Å from site 1, with like sites only 2.27 Å apart, 10 neighbours at 2.39–2.80 Å and the next at 3.39", "energy_from_the_grain_eV": -0.349, "k_mesh": [5, 4, 2], "energy_eV": -582521.7663996094, "stress_GPa": [[0.4738, 0.0014, -0.0705], [0.0014, 0.5785, -0.1888], [-0.0705, -0.1888, -1.221]], "total_site_moment_bohr_magnetons": 0.0, "start_made_by": "relaxation in the learned potential PET-OMat", "start_angstrom": {"symbols": ["Cu", "Cu", "Cu", "Cu", "Cu", "Cu", "Cu", "Cu", "Cu", "Cu", "Cu", "Cu", "Cu", "Cu", "Cu", "Cu", "Cu", "Cu", "Cu", "Cu", "Cu", "Cu", "Cu", "In", "Cu", "Cu", "Cu", "Cu", "Cu", "Cu", "Cu", "Cu", "Cu", "Cu", "Cu", "Cu", "Cu", "Cu", "Cu", "Cu", "Cu", "Cu", "Cu", "Cu", "Cu", "Cu", "Cu", "Cu", "Cu", "Cu", "Cu", "Cu", "Cu", "Cu", "Cu", "Cu", "Cu", "Cu", "Cu", "Cu", "Cu", "Cu", "Cu", "Cu", "Cu", "Cu", "Cu", "Cu", "Cu", "Cu", "Cu", "Cu", "Cu", "Cu", "Cu", "Cu", "Cu", "Cu", "Cu", "Cu", "Cu", "Cu", "Cu", "Cu", "Cu", "Cu", "Cu", "Cu"], "cell": [[7.1536, 0.0, 0.0], [0.0, 7.997968, 0.0], [1.758593, 0.866447, 18.300013]], "positions": [[3.564018, 0.924716, 14.135206], [5.301294, 2.627297, 15.267747], [3.558711, 4.21361, 15.874576], [3.556803, 1.816497, 16.778492], [5.354416, 3.401085, 17.571546], [7.163293, 0.124857, 0.078544], [1.795913, 1.697705, 0.830317], [3.588017, 3.335811, 1.657146], [3.580708, 0.899495, 2.574032], [1.794928, 2.491256, 3.077514], [1.792478, 7.970723, 4.207928], [5.296881, 2.387592, 12.98798], [3.56681, 3.985177, 12.405723], [3.568133, 1.499288, 11.556358], [5.352709, 3.165616, 10.709917], [1.782814, 0.763183, 9.97043], [3.570598, 2.361981, 9.151636], [5.369068, 3.977084, 8.335565], [1.784092, 1.568266, 7.593283], [3.573542, 3.213172, 6.756035], [3.574374, 0.786299, 5.864924], [1.788745, 2.374701, 5.332881], [5.285144, 4.880629, 14.078359], [7.132491, 6.714798, 15.101175], [5.252551, 8.270669, 15.928088], [5.323987, 5.746878, 16.742104], [7.133406, 7.416309, 17.601534], [1.796731, 4.105185, 0.065839], [3.584957, 5.68761, 0.812182], [5.373881, 7.340644, 1.670861], [5.371694, 4.894197, 2.557702], [3.58283, 6.479621, 3.066971], [3.580428, 3.975432, 4.20658], [7.144914, 6.222214, 12.764978], [5.411132, 7.962356, 12.498807], [5.297841, 5.526181, 11.49605], [7.146766, 7.205151, 10.648472], [3.569927, 4.749128, 9.917633], [5.355601, 6.375611, 9.127611], [7.148371, 7.989159, 8.308203], [3.572031, 5.565553, 7.575087], [5.359671, 7.216233, 6.740348], [5.363608, 4.783624, 5.867017], [3.574036, 6.372473, 5.321805], [7.141224, 1.219475, 14.16503], [1.8151, 2.629481, 15.267691], [7.134764, 4.154077, 15.831163], [7.134118, 1.768222, 16.718264], [1.758025, 3.401407, 17.571248], [3.584363, 0.12482, 0.080376], [5.374002, 1.689551, 0.81179], [7.156854, 3.335451, 1.657116], [7.161765, 0.898774, 2.576631], [5.371838, 2.482544, 3.071066], [5.365325, 7.969809, 4.20746], [1.83753, 2.387557, 12.988355], [7.144252, 3.875805, 12.466396], [7.145504, 1.536454, 11.565244], [1.786011, 3.166133, 10.709722], [5.357471, 0.763415, 9.969914], [7.147581, 2.36964, 9.156336], [1.774073, 3.977265, 8.334534], [5.359879, 1.569052, 7.591958], [7.149086, 3.211034, 6.748642], [7.15115, 0.78909, 5.853118], [5.358405, 2.374609, 5.328896], [1.842465, 4.883558, 14.077509], [3.557267, 6.599188, 15.264902], [1.862437, 8.27102, 15.924215], [1.789624, 5.747177, 16.741494], [3.555572, 7.398033, 17.586542], [5.374269, 4.111833, 0.045683], [7.161683, 5.688255, 0.814363], [1.794203, 7.337693, 1.665411], [1.794339, 4.895459, 2.558074], [7.160805, 6.478586, 3.073456], [7.154211, 3.974014, 4.206492], [3.568102, 6.420921, 12.982749], [1.724134, 7.962061, 12.500844], [1.839137, 5.527717, 11.495296], [3.570193, 7.181854, 10.702958], [7.146607, 4.765415, 9.98898], [1.786405, 6.375885, 9.127144], [3.571846, 7.980401, 8.329905], [7.148749, 5.565177, 7.593757], [1.786297, 7.216029, 6.739741], [1.78517, 4.78362, 5.865401], [7.150026, 6.371042, 5.330622]]}, "relaxed_by_dft_angstrom": {"symbols": ["Cu", "Cu", "Cu", "Cu", "Cu", "Cu", "Cu", "Cu", "Cu", "Cu", "Cu", "Cu", "Cu", "Cu", "Cu", "Cu", "Cu", "Cu", "Cu", "Cu", "Cu", "Cu", "Cu", "In", "Cu", "Cu", "Cu", "Cu", "Cu", "Cu", "Cu", "Cu", "Cu", "Cu", "Cu", "Cu", "Cu", "Cu", "Cu", "Cu", "Cu", "Cu", "Cu", "Cu", "Cu", "Cu", "Cu", "Cu", "Cu", "Cu", "Cu", "Cu", "Cu", "Cu", "Cu", "Cu", "Cu", "Cu", "Cu", "Cu", "Cu", "Cu", "Cu", "Cu", "Cu", "Cu", "Cu", "Cu", "Cu", "Cu", "Cu", "Cu", "Cu", "Cu", "Cu", "Cu", "Cu", "Cu", "Cu", "Cu", "Cu", "Cu", "Cu", "Cu", "Cu", "Cu", "Cu", "Cu"], "cell": [[7.1536, 0.0, 0.0], [0.0, 7.997968, 0.0], [1.758593, 0.866447, 18.300013]], "positions": [[3.564262, 0.92679, 14.140929], [5.30647, 2.613908, 15.26818], [3.559078, 4.202059, 15.878542], [3.556831, 1.808218, 16.775093], [5.352058, 3.393971, 17.570496], [7.163257, 0.123282, 0.081766], [1.796054, 1.697595, 0.829989], [3.588773, 3.337623, 1.655501], [3.580449, 0.906393, 2.56227], [1.794376, 2.499086, 3.078261], [1.791877, 7.980118, 4.209598], [5.30575, 2.392735, 12.992511], [3.567144, 3.983455, 12.403775], [3.568644, 1.505154, 11.562503], [5.351249, 3.16276, 10.71073], [1.782514, 0.761805, 9.970572], [3.57083, 2.361682, 9.152187], [5.370573, 3.976588, 8.334179], [1.783503, 1.571426, 7.593664], [3.573121, 3.21571, 6.753788], [3.574839, 0.79198, 5.873919], [1.789726, 2.379945, 5.330208], [5.286536, 4.869624, 14.081438], [7.133073, 6.693324, 15.105805], [5.255809, 8.258565, 15.940979], [5.319748, 5.741766, 16.745887], [7.13376, 7.411771, 17.603702], [1.796568, 4.101734, 0.06492], [3.584528, 5.690389, 0.814257], [5.373443, 7.343927, 1.671853], [5.371322, 4.899791, 2.536989], [3.584058, 6.484893, 3.071479], [3.582612, 3.989046, 4.20577], [7.145652, 6.237309, 12.76185], [5.400327, 7.96503, 12.479655], [5.298496, 5.524618, 11.495658], [7.146469, 7.202486, 10.641896], [3.570346, 4.746244, 9.916793], [5.353302, 6.37672, 9.126951], [7.148313, 7.988156, 8.303843], [3.571519, 5.568722, 7.57652], [5.359363, 7.219426, 6.736682], [5.363629, 4.790556, 5.880918], [3.573755, 6.378468, 5.321809], [7.140951, 1.193961, 14.162664], [1.809906, 2.616546, 15.268602], [7.134708, 4.141684, 15.854447], [7.134263, 1.758867, 16.717289], [1.76078, 3.394148, 17.570907], [3.584066, 0.122995, 0.083013], [5.373302, 1.692871, 0.81013], [7.155517, 3.337229, 1.655382], [7.161192, 0.906347, 2.564788], [5.371499, 2.488268, 3.073269], [5.364925, 7.982736, 4.207569], [1.829182, 2.392342, 12.993278], [7.144315, 3.887529, 12.441233], [7.145185, 1.533882, 11.568656], [1.788063, 3.162448, 10.710727], [5.357574, 0.762198, 9.970425], [7.147594, 2.368937, 9.157832], [1.772851, 3.976431, 8.33305], [5.360605, 1.572536, 7.592814], [7.149954, 3.212861, 6.744228], [7.150363, 0.795034, 5.862047], [5.357469, 2.381704, 5.327844], [1.840503, 4.872747, 14.080783], [3.557864, 6.591814, 15.266539], [1.860242, 8.259375, 15.935856], [1.794242, 5.741082, 16.743933], [3.55516, 7.393099, 17.591119], [5.37422, 4.111954, 0.041732], [7.161548, 5.690295, 0.815387], [1.79397, 7.340198, 1.67106], [1.793567, 4.901839, 2.543749], [7.158746, 6.484593, 3.076505], [7.151295, 3.987252, 4.206078], [3.567969, 6.415789, 12.986888], [1.73589, 7.965326, 12.478432], [1.839077, 5.52493, 11.494804], [3.570349, 7.180706, 10.706933], [7.146858, 4.764637, 9.986654], [1.78872, 6.377046, 9.127174], [3.571873, 7.981475, 8.328165], [7.149526, 5.568538, 7.594387], [1.786905, 7.218954, 6.736849], [1.785175, 4.789256, 5.874382], [7.150233, 6.376363, 5.329756]]}}, {"cell": "clean Σ9(221) tilt boundary", "dft_version": "0.2.0", "k_mesh": [4, 4, 2], "energy_eV": -636592.3994712739, "stress_GPa": [[0.9708, -0.0, -0.0], [-0.0, -0.3315, -0.0619], [-0.0, -0.0619, -0.0917]], "total_site_moment_bohr_magnetons": 0.0, "start_made_by": "relaxation in the learned potential PET-OMat", "start_angstrom": {"symbols": ["Cu", "Cu", "Cu", "Cu", "Cu", "Cu", "Cu", "Cu", "Cu", "Cu", "Cu", "Cu", "Cu", "Cu", "Cu", "Cu", "Cu", "Cu", "Cu", "Cu", "Cu", "Cu", "Cu", "Cu", "Cu", "Cu", "Cu", "Cu", "Cu", "Cu", "Cu", "Cu", "Cu", "Cu", "Cu", "Cu", "Cu", "Cu", "Cu", "Cu", "Cu", "Cu", "Cu", "Cu", "Cu", "Cu", "Cu", "Cu", "Cu", "Cu", "Cu", "Cu", "Cu", "Cu", "Cu", "Cu", "Cu", "Cu", "Cu", "Cu", "Cu", "Cu", "Cu", "Cu", "Cu", "Cu", "Cu", "Cu", "Cu", "Cu", "Cu", "Cu", "Cu", "Cu", "Cu", "Cu", "Cu", "Cu", "Cu", "Cu", "Cu", "Cu", "Cu", "Cu", "Cu", "Cu", "Cu", "Cu", "Cu", "Cu", "Cu", "Cu", "Cu", "Cu", "Cu", "Cu"], "cell": [[7.587539, -0.0, -0.0], [-0.0, 7.587539, -0.0], [-0.0, 2.402721, 19.598203]], "positions": [[5.68812, 9.375625, 15.15162], [6.95271, 3.921961, 15.783178], [5.68812, 6.052104, 16.300645], [6.95271, 8.132839, 16.919518], [5.68812, 2.650113, 17.546011], [6.95271, 4.77967, 18.116128], [5.68812, 6.873918, 18.711357], [6.95271, 8.972831, 19.317715], [0.629761, 1.107482, 0.306869], [1.894351, 3.206395, 0.913228], [0.629761, 5.300643, 1.508456], [1.894351, 7.430201, 2.078573], [0.629761, 1.947474, 2.705067], [1.894351, 4.02821, 3.323939], [0.629761, 6.158352, 3.841406], [1.894351, 0.704688, 4.472964], [6.95271, 7.332763, 14.467547], [6.95271, 3.095107, 13.490438], [5.68812, 5.159107, 13.942937], [0.629761, 6.926762, 12.363475], [6.95271, 8.973816, 11.868933], [0.629761, 3.618457, 11.425226], [6.95271, 5.651525, 10.679329], [0.629761, 7.741264, 10.023437], [6.95271, 2.33905, 9.601147], [0.629761, 4.428788, 8.945255], [6.95271, 6.461857, 8.199358], [0.629761, 1.106497, 7.755652], [6.95271, 3.153552, 7.26111], [1.894351, 4.921206, 5.681647], [0.629761, 6.985206, 6.134146], [0.629761, 2.74755, 5.157038], [0.629761, 9.375625, 15.15162], [1.894351, 3.921961, 15.783178], [0.629761, 6.052104, 16.300645], [1.894351, 8.132839, 16.919518], [0.629761, 2.650113, 17.546011], [1.894351, 4.77967, 18.116128], [0.629761, 6.873918, 18.711357], [1.894351, 8.972831, 19.317715], [3.15894, 1.107482, 0.306869], [4.42353, 3.206395, 0.913228], [3.15894, 5.300643, 1.508456], [4.42353, 7.430201, 2.078573], [3.15894, 1.947474, 2.705067], [4.42353, 4.02821, 3.323939], [3.15894, 6.158352, 3.841406], [4.42353, 0.704688, 4.472964], [1.894351, 7.332763, 14.467547], [1.894351, 3.095107, 13.490438], [0.629761, 5.159107, 13.942937], [3.15894, 6.926762, 12.363475], [1.894351, 8.973816, 11.868933], [3.15894, 3.618457, 11.425226], [1.894351, 5.651525, 10.679329], [3.15894, 7.741264, 10.023437], [1.894351, 2.33905, 9.601147], [3.15894, 4.428788, 8.945255], [1.894351, 6.461857, 8.199358], [3.15894, 1.106497, 7.755652], [1.894351, 3.153552, 7.26111], [4.42353, 4.921206, 5.681647], [3.15894, 6.985206, 6.134146], [3.15894, 2.74755, 5.157038], [3.15894, 9.375625, 15.15162], [4.42353, 3.921961, 15.783178], [3.15894, 6.052104, 16.300645], [4.42353, 8.132839, 16.919518], [3.15894, 2.650113, 17.546011], [4.42353, 4.77967, 18.116128], [3.15894, 6.873918, 18.711357], [4.42353, 8.972831, 19.317715], [5.68812, 1.107482, 0.306869], [6.95271, 3.206395, 0.913228], [5.68812, 5.300643, 1.508456], [6.95271, 7.430201, 2.078573], [5.68812, 1.947474, 2.705067], [6.95271, 4.02821, 3.323939], [5.68812, 6.158352, 3.841406], [6.95271, 0.704688, 4.472964], [4.42353, 7.332763, 14.467547], [4.42353, 3.095107, 13.490438], [3.15894, 5.159107, 13.942937], [5.68812, 6.926762, 12.363475], [4.42353, 8.973816, 11.868933], [5.68812, 3.618457, 11.425226], [4.42353, 5.651525, 10.679329], [5.68812, 7.741264, 10.023437], [4.42353, 2.33905, 9.601147], [5.68812, 4.428788, 8.945255], [4.42353, 6.461857, 8.199358], [5.68812, 1.106497, 7.755652], [4.42353, 3.153552, 7.26111], [6.95271, 4.921206, 5.681647], [5.68812, 6.985206, 6.134146], [5.68812, 2.74755, 5.157038]]}, "relaxed_by_dft_angstrom": {"symbols": ["Cu", "Cu", "Cu", "Cu", "Cu", "Cu", "Cu", "Cu", "Cu", "Cu", "Cu", "Cu", "Cu", "Cu", "Cu", "Cu", "Cu", "Cu", "Cu", "Cu", "Cu", "Cu", "Cu", "Cu", "Cu", "Cu", "Cu", "Cu", "Cu", "Cu", "Cu", "Cu", "Cu", "Cu", "Cu", "Cu", "Cu", "Cu", "Cu", "Cu", "Cu", "Cu", "Cu", "Cu", "Cu", "Cu", "Cu", "Cu", "Cu", "Cu", "Cu", "Cu", "Cu", "Cu", "Cu", "Cu", "Cu", "Cu", "Cu", "Cu", "Cu", "Cu", "Cu", "Cu", "Cu", "Cu", "Cu", "Cu", "Cu", "Cu", "Cu", "Cu", "Cu", "Cu", "Cu", "Cu", "Cu", "Cu", "Cu", "Cu", "Cu", "Cu", "Cu", "Cu", "Cu", "Cu", "Cu", "Cu", "Cu", "Cu", "Cu", "Cu", "Cu", "Cu", "Cu", "Cu"], "cell": [[7.587539, 0.0, 0.0], [0.0, 7.587539, 0.0], [0.0, 2.402721, 19.598203]], "positions": [[5.68812, 9.375625, 15.15162], [6.95271, 3.921961, 15.783178], [5.68812, 6.052104, 16.300645], [6.95271, 8.132839, 16.919518], [5.68812, 2.650113, 17.546011], [6.95271, 4.77967, 18.116128], [5.68812, 6.873918, 18.711357], [6.95271, 8.972831, 19.317715], [0.629761, 1.107482, 0.306869], [1.894351, 3.206395, 0.913228], [0.629761, 5.300643, 1.508456], [1.894351, 7.430201, 2.078573], [0.629761, 1.947474, 2.705067], [1.894351, 4.02821, 3.323939], [0.629761, 6.158352, 3.841406], [1.894351, 0.704688, 4.472964], [6.95271, 7.332763, 14.467547], [6.95271, 3.095107, 13.490438], [5.68812, 5.159107, 13.942937], [0.629761, 6.926762, 12.363475], [6.95271, 8.973816, 11.868933], [0.629761, 3.618457, 11.425226], [6.95271, 5.651525, 10.679329], [0.629761, 7.741264, 10.023437], [6.95271, 2.33905, 9.601147], [0.629761, 4.428788, 8.945255], [6.95271, 6.461857, 8.199358], [0.629761, 1.106497, 7.755652], [6.95271, 3.153552, 7.26111], [1.894351, 4.921206, 5.681647], [0.629761, 6.985206, 6.134146], [0.629761, 2.74755, 5.157038], [0.629761, 9.375625, 15.15162], [1.894351, 3.921961, 15.783178], [0.629761, 6.052104, 16.300645], [1.894351, 8.132839, 16.919518], [0.629761, 2.650113, 17.546011], [1.894351, 4.77967, 18.116128], [0.629761, 6.873918, 18.711357], [1.894351, 8.972831, 19.317715], [3.15894, 1.107482, 0.306869], [4.42353, 3.206395, 0.913228], [3.15894, 5.300643, 1.508456], [4.42353, 7.430201, 2.078573], [3.15894, 1.947474, 2.705067], [4.42353, 4.02821, 3.323939], [3.15894, 6.158352, 3.841406], [4.42353, 0.704688, 4.472964], [1.894351, 7.332763, 14.467547], [1.894351, 3.095107, 13.490438], [0.629761, 5.159107, 13.942937], [3.15894, 6.926762, 12.363475], [1.894351, 8.973816, 11.868933], [3.15894, 3.618457, 11.425226], [1.894351, 5.651525, 10.679329], [3.15894, 7.741264, 10.023437], [1.894351, 2.33905, 9.601147], [3.15894, 4.428788, 8.945255], [1.894351, 6.461857, 8.199358], [3.15894, 1.106497, 7.755652], [1.894351, 3.153552, 7.26111], [4.42353, 4.921206, 5.681647], [3.15894, 6.985206, 6.134146], [3.15894, 2.74755, 5.157038], [3.15894, 9.375625, 15.15162], [4.42353, 3.921961, 15.783178], [3.15894, 6.052104, 16.300645], [4.42353, 8.132839, 16.919518], [3.15894, 2.650113, 17.546011], [4.42353, 4.77967, 18.116128], [3.15894, 6.873918, 18.711357], [4.42353, 8.972831, 19.317715], [5.68812, 1.107482, 0.306869], [6.95271, 3.206395, 0.913228], [5.68812, 5.300643, 1.508456], [6.95271, 7.430201, 2.078573], [5.68812, 1.947474, 2.705067], [6.95271, 4.02821, 3.323939], [5.68812, 6.158352, 3.841406], [6.95271, 0.704688, 4.472964], [4.42353, 7.332763, 14.467547], [4.42353, 3.095107, 13.490438], [3.15894, 5.159107, 13.942937], [5.68812, 6.926762, 12.363475], [4.42353, 8.973816, 11.868933], [5.68812, 3.618457, 11.425226], [4.42353, 5.651525, 10.679329], [5.68812, 7.741264, 10.023437], [4.42353, 2.33905, 9.601147], [5.68812, 4.428788, 8.945255], [4.42353, 6.461857, 8.199358], [5.68812, 1.106497, 7.755652], [4.42353, 3.153552, 7.26111], [6.95271, 4.921206, 5.681647], [5.68812, 6.985206, 6.134146], [5.68812, 2.74755, 5.157038]]}}, {"cell": "Σ9(221) tilt boundary with one In", "site": "in place of one Cu, 0.2 Å from site 5, with like sites only 2.53 Å apart, 13 neighbours at 2.57–3.24 Å and the next at 3.70", "energy_from_the_grain_eV": -0.358, "k_mesh": [4, 4, 2], "energy_eV": -635572.9524373271, "stress_GPa": [[-0.1631, -0.0, -0.0], [-0.0, -1.2523, -0.2784], [-0.0, -0.2784, -1.6714]], "total_site_moment_bohr_magnetons": 0.0, "start_made_by": "relaxation in the learned potential PET-OMat", "start_angstrom": {"symbols": ["Cu", "Cu", "Cu", "Cu", "Cu", "Cu", "Cu", "Cu", "Cu", "Cu", "Cu", "Cu", "Cu", "Cu", "Cu", "Cu", "Cu", "Cu", "Cu", "Cu", "Cu", "Cu", "Cu", "Cu", "Cu", "Cu", "Cu", "Cu", "Cu", "Cu", "Cu", "Cu", "Cu", "Cu", "Cu", "Cu", "Cu", "Cu", "Cu", "Cu", "Cu", "Cu", "Cu", "Cu", "Cu", "Cu", "Cu", "Cu", "Cu", "Cu", "Cu", "Cu", "Cu", "Cu", "Cu", "Cu", "Cu", "Cu", "Cu", "Cu", "Cu", "Cu", "Cu", "Cu", "Cu", "Cu", "Cu", "Cu", "Cu", "Cu", "Cu", "Cu", "Cu", "Cu", "Cu", "Cu", "Cu", "Cu", "Cu", "Cu", "Cu", "Cu", "Cu", "Cu", "Cu", "Cu", "Cu", "Cu", "Cu", "Cu", "Cu", "Cu", "Cu", "Cu", "Cu", "In"], "cell": [[7.587539, 0.0, 0.0], [0.0, 7.587539, 0.0], [0.0, 2.402721, 19.598203]], "positions": [[5.689064, 9.360259, 15.148585], [6.954469, 3.913811, 15.775068], [5.689064, 6.026572, 16.299595], [6.953791, 8.110692, 16.915088], [5.689064, 2.628258, 17.524994], [6.954528, 4.753654, 18.102688], [5.689064, 6.842919, 18.69458], [6.953741, 8.938093, 19.289669], [0.631771, 1.07781, 0.286144], [1.895295, 3.177162, 0.892926], [0.636533, 5.263016, 1.48591], [1.895295, 7.395906, 2.053406], [0.634166, 1.923186, 2.672405], [1.895295, 3.984422, 3.32151], [0.644795, 6.111498, 3.819638], [1.895295, 0.678847, 4.421558], [6.953735, 7.312218, 14.504678], [6.955126, 3.092405, 13.509263], [5.689064, 5.159605, 13.919887], [0.630737, 7.009583, 12.410828], [6.952355, 9.01434, 11.866688], [0.63281, 3.666423, 11.46658], [6.955084, 5.716245, 10.760242], [0.627695, 7.777208, 10.022753], [6.957707, 2.389617, 9.644915], [0.643592, 4.517153, 9.050098], [6.952387, 6.496213, 8.193026], [0.630956, 1.166769, 7.75536], [7.005734, 3.288907, 7.384788], [1.895295, 4.942019, 5.67389], [0.644133, 7.03417, 6.131668], [0.684059, 2.717052, 5.205624], [0.63086, 9.359964, 15.152429], [1.895295, 3.913561, 15.774347], [0.631431, 6.026746, 16.2998], [1.895295, 8.112424, 16.920538], [0.630791, 2.630363, 17.531511], [1.895295, 4.753984, 18.105968], [0.631395, 6.845724, 18.698078], [1.895295, 8.945997, 19.301042], [3.158818, 1.07781, 0.286144], [4.422491, 3.174534, 0.885962], [3.154056, 5.263016, 1.48591], [4.422323, 7.374518, 2.024908], [3.156423, 1.923186, 2.672405], [4.407879, 4.005718, 3.29399], [3.145794, 6.111498, 3.819638], [4.37843, 0.59227, 4.358071], [1.895295, 7.312955, 14.505718], [1.895295, 3.085724, 13.507338], [0.632301, 5.161622, 13.913876], [3.159852, 7.009583, 12.410828], [1.895295, 9.018804, 11.845958], [3.157779, 3.666423, 11.46658], [1.895295, 5.724903, 10.768086], [3.162894, 7.777208, 10.022753], [1.895295, 2.388597, 9.615021], [3.146998, 4.517153, 9.050098], [1.895295, 6.509591, 8.206432], [3.159633, 1.166769, 7.75536], [1.895295, 3.256202, 7.327312], [4.403948, 4.985552, 5.699017], [3.146456, 7.03417, 6.131668], [3.10653, 2.717052, 5.205624], [3.15973, 9.359964, 15.152429], [4.423659, 3.913811, 15.775068], [3.159158, 6.026746, 16.2998], [4.424337, 8.110692, 16.915088], [3.159798, 2.630363, 17.531511], [4.4236, 4.753654, 18.102688], [3.159194, 6.845724, 18.698078], [4.424387, 8.938093, 19.289669], [5.689064, 1.071543, 0.270832], [6.955637, 3.174534, 0.885962], [5.689064, 5.256868, 1.482091], [6.955806, 7.374518, 2.024908], [5.689064, 1.89776, 2.633976], [6.970249, 4.005718, 3.29399], [5.689064, 6.106358, 3.821812], [6.999699, 0.59227, 4.358071], [4.424393, 7.312218, 14.504678], [4.423002, 3.092405, 13.509263], [3.158288, 5.161622, 13.913876], [5.689064, 6.999124, 12.413086], [4.425774, 9.01434, 11.866688], [5.689064, 3.66842, 11.47008], [4.423045, 5.716245, 10.760242], [5.689064, 7.767102, 10.041229], [4.420421, 2.389617, 9.644915], [5.689064, 4.507299, 9.043074], [4.425742, 6.496213, 8.193026], [5.689064, 1.172103, 7.814669], [4.372395, 3.288907, 7.384788], [6.97418, 4.985552, 5.699017], [5.689064, 7.064397, 6.126768], [5.689064, 2.605268, 5.280999]]}, "relaxed_by_dft_angstrom": {"symbols": ["Cu", "Cu", "Cu", "Cu", "Cu", "Cu", "Cu", "Cu", "Cu", "Cu", "Cu", "Cu", "Cu", "Cu", "Cu", "Cu", "Cu", "Cu", "Cu", "Cu", "Cu", "Cu", "Cu", "Cu", "Cu", "Cu", "Cu", "Cu", "Cu", "Cu", "Cu", "Cu", "Cu", "Cu", "Cu", "Cu", "Cu", "Cu", "Cu", "Cu", "Cu", "Cu", "Cu", "Cu", "Cu", "Cu", "Cu", "Cu", "Cu", "Cu", "Cu", "Cu", "Cu", "Cu", "Cu", "Cu", "Cu", "Cu", "Cu", "Cu", "Cu", "Cu", "Cu", "Cu", "Cu", "Cu", "Cu", "Cu", "Cu", "Cu", "Cu", "Cu", "Cu", "Cu", "Cu", "Cu", "Cu", "Cu", "Cu", "Cu", "Cu", "Cu", "Cu", "Cu", "Cu", "Cu", "Cu", "Cu", "Cu", "Cu", "Cu", "Cu", "Cu", "Cu", "Cu", "In"], "cell": [[7.587539, 0.0, 0.0], [0.0, 7.587539, 0.0], [0.0, 2.402721, 19.598203]], "positions": [[5.689064, 9.360259, 15.148585], [6.954469, 3.913811, 15.775068], [5.689064, 6.026572, 16.299595], [6.953791, 8.110692, 16.915088], [5.689064, 2.628258, 17.524994], [6.954528, 4.753654, 18.102688], [5.689064, 6.842919, 18.69458], [6.953741, 8.938093, 19.289669], [0.631771, 1.07781, 0.286144], [1.895295, 3.177162, 0.892926], [0.636533, 5.263016, 1.48591], [1.895295, 7.395906, 2.053406], [0.634166, 1.923186, 2.672405], [1.895295, 3.984422, 3.32151], [0.644795, 6.111498, 3.819638], [1.895295, 0.678847, 4.421558], [6.953735, 7.312218, 14.504678], [6.955126, 3.092405, 13.509263], [5.689064, 5.159605, 13.919887], [0.630737, 7.009583, 12.410828], [6.952355, 9.01434, 11.866688], [0.63281, 3.666423, 11.46658], [6.955084, 5.716245, 10.760242], [0.627695, 7.777208, 10.022753], [6.957707, 2.389617, 9.644915], [0.643592, 4.517153, 9.050098], [6.952387, 6.496213, 8.193026], [0.630956, 1.166769, 7.75536], [7.005734, 3.288907, 7.384788], [1.895295, 4.942019, 5.67389], [0.644133, 7.03417, 6.131668], [0.684059, 2.717052, 5.205624], [0.63086, 9.359964, 15.152429], [1.895295, 3.913561, 15.774347], [0.631431, 6.026746, 16.2998], [1.895295, 8.112424, 16.920538], [0.630791, 2.630363, 17.531511], [1.895295, 4.753984, 18.105968], [0.631395, 6.845724, 18.698078], [1.895295, 8.945997, 19.301042], [3.158818, 1.07781, 0.286144], [4.422491, 3.174534, 0.885962], [3.154056, 5.263016, 1.48591], [4.422323, 7.374518, 2.024908], [3.156423, 1.923186, 2.672405], [4.407879, 4.005718, 3.29399], [3.145794, 6.111498, 3.819638], [4.37843, 0.59227, 4.358071], [1.895295, 7.312955, 14.505718], [1.895295, 3.085724, 13.507338], [0.632301, 5.161622, 13.913876], [3.159852, 7.009583, 12.410828], [1.895295, 9.018804, 11.845958], [3.157779, 3.666423, 11.46658], [1.895295, 5.724903, 10.768086], [3.162894, 7.777208, 10.022753], [1.895295, 2.388597, 9.615021], [3.146998, 4.517153, 9.050098], [1.895295, 6.509591, 8.206432], [3.159633, 1.166769, 7.75536], [1.895295, 3.256202, 7.327312], [4.403948, 4.985552, 5.699017], [3.146456, 7.03417, 6.131668], [3.10653, 2.717052, 5.205624], [3.15973, 9.359964, 15.152429], [4.423659, 3.913811, 15.775068], [3.159158, 6.026746, 16.2998], [4.424337, 8.110692, 16.915088], [3.159798, 2.630363, 17.531511], [4.4236, 4.753654, 18.102688], [3.159194, 6.845724, 18.698078], [4.424387, 8.938093, 19.289669], [5.689064, 1.071543, 0.270832], [6.955637, 3.174534, 0.885962], [5.689064, 5.256868, 1.482091], [6.955806, 7.374518, 2.024908], [5.689064, 1.89776, 2.633976], [6.970249, 4.005718, 3.29399], [5.689064, 6.106358, 3.821812], [6.999699, 0.59227, 4.358071], [4.424393, 7.312218, 14.504678], [4.423002, 3.092405, 13.509263], [3.158288, 5.161622, 13.913876], [5.689064, 6.999124, 12.413086], [4.425774, 9.01434, 11.866688], [5.689064, 3.66842, 11.47008], [4.423045, 5.716245, 10.760242], [5.689064, 7.767102, 10.041229], [4.420421, 2.389617, 9.644915], [5.689064, 4.507299, 9.043074], [4.425742, 6.496213, 8.193026], [5.689064, 1.172103, 7.814669], [4.372395, 3.288907, 7.384788], [6.97418, 4.985552, 5.699017], [5.689064, 7.064397, 6.126768], [5.689064, 2.605268, 5.280999]]}}, {"cell": "Σ9(221) tilt boundary with one In", "site": "in place of one Cu, 0.3 Å from site 3, with like sites only 2.53 Å apart, 11 neighbours at 2.45–2.81 Å and the next at 3.29", "energy_from_the_grain_eV": -0.349, "k_mesh": [4, 4, 2], "energy_eV": -635572.9595993059, "stress_GPa": [[-0.0521, -0.0, -0.0], [-0.0, -1.5741, -0.1702], [-0.0, -0.1702, -1.3586]], "total_site_moment_bohr_magnetons": 0.0, "start_made_by": "relaxation in the learned potential PET-OMat", "start_angstrom": {"symbols": ["Cu", "Cu", "Cu", "Cu", "Cu", "Cu", "Cu", "Cu", "Cu", "Cu", "Cu", "Cu", "Cu", "Cu", "Cu", "Cu", "Cu", "Cu", "Cu", "Cu", "Cu", "Cu", "Cu", "Cu", "Cu", "Cu", "Cu", "Cu", "Cu", "Cu", "Cu", "Cu", "Cu", "Cu", "Cu", "Cu", "Cu", "Cu", "Cu", "Cu", "Cu", "Cu", "Cu", "Cu", "Cu", "Cu", "Cu", "Cu", "Cu", "Cu", "Cu", "Cu", "Cu", "Cu", "Cu", "Cu", "Cu", "Cu", "Cu", "Cu", "Cu", "Cu", "Cu", "Cu", "Cu", "Cu", "Cu", "Cu", "Cu", "Cu", "Cu", "Cu", "Cu", "Cu", "Cu", "Cu", "Cu", "Cu", "Cu", "Cu", "Cu", "Cu", "Cu", "Cu", "In", "Cu", "Cu", "Cu", "Cu", "Cu", "Cu", "Cu", "Cu", "Cu", "Cu", "Cu"], "cell": [[7.587539, 0.0, 0.0], [0.0, 7.587539, 0.0], [0.0, 2.402721, 19.598203]], "positions": [[5.676218, 9.417125, 15.149001], [6.960572, 3.926132, 15.827443], [5.695532, 6.103671, 16.36737], [6.953769, 8.175281, 16.9129], [5.691514, 2.674034, 17.578864], [6.956349, 4.809516, 18.139253], [5.690348, 6.917722, 18.733123], [6.954673, 8.999901, 19.333181], [0.630705, 1.133717, 0.322907], [1.89411, 3.240948, 0.916494], [0.630705, 5.329504, 1.512689], [1.894729, 7.452539, 2.092659], [0.630705, 1.977729, 2.69696], [1.895021, 4.064509, 3.321704], [0.630705, 6.172285, 3.852584], [1.894861, 0.733311, 4.464991], [6.961288, 7.388861, 14.418776], [6.950594, 3.122983, 13.484271], [5.732669, 5.205139, 14.109912], [0.630705, 6.783415, 12.306676], [7.016312, 8.902549, 11.913502], [0.630705, 3.598361, 11.411566], [6.972234, 5.585612, 10.543291], [0.630705, 7.706522, 10.017649], [6.952232, 2.318036, 9.621445], [0.630705, 4.361148, 8.829117], [6.95541, 6.427994, 8.154808], [0.630705, 1.065312, 7.792734], [6.95146, 3.056349, 7.205284], [1.895616, 4.932546, 5.72553], [0.630705, 7.01404, 6.113643], [0.630705, 2.7837, 5.109903], [0.630705, 9.412159, 15.151713], [1.888377, 3.926132, 15.827443], [0.630705, 6.092019, 16.306795], [1.895179, 8.175281, 16.9129], [0.630705, 2.670212, 17.573815], [1.8926, 4.809516, 18.139253], [0.630705, 6.911322, 18.707972], [1.894276, 8.999901, 19.333181], [3.157934, 1.134852, 0.329344], [4.424474, 3.243925, 0.930572], [3.159458, 5.333039, 1.521409], [4.424474, 7.45459, 2.096732], [3.159196, 1.978272, 2.701169], [4.424474, 4.066271, 3.328167], [3.159454, 6.174686, 3.857246], [4.424474, 0.733586, 4.46802], [1.887661, 7.388861, 14.418776], [1.898354, 3.122983, 13.484271], [0.630705, 5.167137, 14.007314], [3.109841, 6.681502, 12.318173], [1.832637, 8.902549, 11.913502], [3.145998, 3.661517, 11.422047], [1.876714, 5.585612, 10.543291], [3.143146, 7.696342, 10.030806], [1.896717, 2.318036, 9.621445], [3.158708, 4.369835, 8.840499], [1.893538, 6.427994, 8.154808], [3.160197, 1.063384, 7.803482], [1.897489, 3.056349, 7.205284], [4.424474, 4.935617, 5.729616], [3.159185, 7.017028, 6.118462], [3.159937, 2.784019, 5.110653], [3.17273, 9.417125, 15.149001], [4.424474, 3.960394, 15.878506], [3.153417, 6.103671, 16.36737], [4.424474, 8.178955, 16.931487], [3.157435, 2.674034, 17.578864], [4.424474, 4.816584, 18.169276], [3.158601, 6.917722, 18.733123], [4.424474, 9.005325, 19.33982], [5.691015, 1.134852, 0.329344], [6.954839, 3.240948, 0.916494], [5.689491, 5.333039, 1.521409], [6.95422, 7.452539, 2.092659], [5.689753, 1.978272, 2.701169], [6.953928, 4.064509, 3.321704], [5.689494, 6.174686, 3.857246], [6.954088, 0.733311, 4.464991], [4.424474, 7.321702, 14.48191], [4.424474, 3.319445, 13.558628], [3.116279, 5.205139, 14.109912], [5.739108, 6.681502, 12.318173], [4.424474, 8.896922, 12.157874], [5.70295, 3.661517, 11.422047], [4.424474, 5.596888, 10.548701], [5.705803, 7.696342, 10.030806], [4.424474, 2.326402, 9.613102], [5.690241, 4.369835, 8.840499], [4.424474, 6.434818, 8.161954], [5.688751, 1.063384, 7.803482], [4.424474, 3.0606, 7.206238], [6.953332, 4.932546, 5.72553], [5.689764, 7.017028, 6.118462], [5.689012, 2.784019, 5.110653]]}, "relaxed_by_dft_angstrom": {"symbols": ["Cu", "Cu", "Cu", "Cu", "Cu", "Cu", "Cu", "Cu", "Cu", "Cu", "Cu", "Cu", "Cu", "Cu", "Cu", "Cu", "Cu", "Cu", "Cu", "Cu", "Cu", "Cu", "Cu", "Cu", "Cu", "Cu", "Cu", "Cu", "Cu", "Cu", "Cu", "Cu", "Cu", "Cu", "Cu", "Cu", "Cu", "Cu", "Cu", "Cu", "Cu", "Cu", "Cu", "Cu", "Cu", "Cu", "Cu", "Cu", "Cu", "Cu", "Cu", "Cu", "Cu", "Cu", "Cu", "Cu", "Cu", "Cu", "Cu", "Cu", "Cu", "Cu", "Cu", "Cu", "Cu", "Cu", "Cu", "Cu", "Cu", "Cu", "Cu", "Cu", "Cu", "Cu", "Cu", "Cu", "Cu", "Cu", "Cu", "Cu", "Cu", "Cu", "Cu", "Cu", "In", "Cu", "Cu", "Cu", "Cu", "Cu", "Cu", "Cu", "Cu", "Cu", "Cu", "Cu"], "cell": [[7.587539, 0.0, 0.0], [0.0, 7.587539, 0.0], [0.0, 2.402721, 19.598203]], "positions": [[5.676689, 9.42771, 15.14982], [6.960364, 3.929721, 15.825586], [5.694828, 6.107126, 16.367067], [6.953878, 8.182069, 16.9134], [5.691695, 2.676964, 17.57569], [6.955855, 4.812552, 18.140598], [5.69047, 6.920347, 18.730434], [6.954451, 9.003266, 19.334347], [0.630705, 1.133628, 0.322977], [1.894195, 3.24022, 0.917969], [0.630705, 5.328633, 1.509726], [1.894586, 7.452084, 2.095103], [0.630705, 1.974513, 2.700044], [1.895471, 4.06338, 3.318578], [0.630705, 6.171642, 3.852373], [1.89505, 0.727407, 4.466509], [6.962144, 7.388339, 14.437669], [6.952887, 3.133445, 13.47776], [5.731619, 5.212569, 14.113977], [0.630705, 6.799228, 12.313946], [7.016888, 8.912569, 11.900104], [0.630705, 3.587523, 11.392445], [6.971677, 5.584624, 10.555672], [0.630705, 7.699195, 10.015339], [6.951616, 2.306482, 9.609191], [0.630705, 4.354941, 8.844178], [6.955385, 6.422083, 8.163235], [0.630705, 1.061047, 7.790173], [6.950768, 3.059796, 7.20845], [1.895401, 4.925348, 5.711671], [0.630705, 7.003189, 6.117538], [0.630705, 2.783832, 5.106873], [0.630705, 9.422036, 15.152534], [1.888585, 3.929721, 15.825586], [0.630705, 6.092364, 16.310924], [1.895071, 8.182069, 16.9134], [0.630705, 2.673702, 17.572429], [1.893094, 4.812552, 18.140598], [0.630705, 6.914852, 18.706264], [1.894497, 9.003266, 19.334347], [3.158371, 1.134269, 0.3282], [4.424474, 3.2434, 0.932402], [3.159598, 5.332779, 1.518059], [4.424474, 7.453903, 2.099782], [3.159294, 1.97442, 2.702628], [4.424474, 4.065313, 3.325071], [3.159498, 6.173581, 3.856721], [4.424474, 0.727428, 4.470631], [1.886805, 7.388339, 14.437669], [1.896062, 3.133445, 13.47776], [0.630705, 5.176745, 14.013085], [3.105394, 6.69142, 12.325708], [1.83206, 8.912569, 11.900104], [3.144048, 3.646254, 11.403594], [1.877271, 5.584624, 10.555672], [3.144009, 7.691138, 10.028528], [1.897333, 2.306482, 9.609191], [3.159699, 4.36587, 8.854407], [1.893563, 6.422083, 8.163235], [3.160442, 1.057769, 7.799118], [1.898181, 3.059796, 7.20845], [4.424474, 4.928238, 5.717122], [3.158905, 7.004447, 6.121892], [3.160268, 2.783667, 5.10704], [3.17226, 9.42771, 15.14982], [4.424474, 3.965141, 15.876762], [3.15412, 6.107126, 16.367067], [4.424474, 8.185686, 16.931319], [3.157254, 2.676964, 17.57569], [4.424474, 4.819644, 18.170271], [3.158479, 6.920347, 18.730434], [4.424474, 9.008357, 19.339906], [5.690577, 1.134269, 0.3282], [6.954754, 3.24022, 0.917969], [5.68935, 5.332779, 1.518059], [6.954363, 7.452084, 2.095103], [5.689654, 1.97442, 2.702628], [6.953477, 4.06338, 3.318578], [5.689451, 6.173581, 3.856721], [6.953899, 0.727407, 4.466509], [4.424474, 7.331605, 14.489423], [4.424474, 3.331904, 13.553947], [3.117329, 5.212569, 14.113977], [5.743555, 6.69142, 12.325708], [4.424474, 8.901928, 12.155638], [5.704901, 3.646254, 11.403594], [4.424474, 5.593257, 10.564751], [5.70494, 7.691138, 10.028528], [4.424474, 2.315729, 9.60225], [5.689249, 4.36587, 8.854407], [4.424474, 6.43061, 8.171759], [5.688506, 1.057769, 7.799118], [4.424474, 3.062433, 7.209495], [6.953547, 4.925348, 5.711671], [5.690044, 7.004447, 6.121892], [5.68868, 2.783667, 5.10704]]}}, {"cell": "Σ9(221) tilt boundary with one In", "site": "in place of one Cu, 0.1 Å from site 2, with like sites only 2.53 Å apart, 10 neighbours at 2.50–2.63 Å and the next at 3.35", "energy_from_the_grain_eV": -0.208, "k_mesh": [4, 4, 2], "energy_eV": -635572.7702611308, "stress_GPa": [[-0.2421, -0.0, -0.0], [-0.0, -1.5591, 0.2884], [-0.0, 0.2884, -2.1661]], "total_site_moment_bohr_magnetons": 0.0, "start_made_by": "relaxation in the learned potential PET-OMat", "start_angstrom": {"symbols": ["Cu", "Cu", "Cu", "Cu", "Cu", "Cu", "Cu", "Cu", "Cu", "Cu", "Cu", "Cu", "Cu", "Cu", "Cu", "Cu", "Cu", "Cu", "Cu", "Cu", "Cu", "Cu", "Cu", "Cu", "Cu", "Cu", "Cu", "Cu", "Cu", "Cu", "Cu", "Cu", "Cu", "Cu", "Cu", "Cu", "Cu", "Cu", "Cu", "Cu", "Cu", "Cu", "Cu", "Cu", "Cu", "Cu", "Cu", "Cu", "Cu", "Cu", "Cu", "Cu", "Cu", "Cu", "Cu", "Cu", "Cu", "Cu", "Cu", "Cu", "In", "Cu", "Cu", "Cu", "Cu", "Cu", "Cu", "Cu", "Cu", "Cu", "Cu", "Cu", "Cu", "Cu", "Cu", "Cu", "Cu", "Cu", "Cu", "Cu", "Cu", "Cu", "Cu", "Cu", "Cu", "Cu", "Cu", "Cu", "Cu", "Cu", "Cu", "Cu", "Cu", "Cu", "Cu", "Cu"], "cell": [[7.587539, 0.0, 0.0], [0.0, 7.587539, 0.0], [0.0, 2.402721, 19.598203]], "positions": [[5.689064, 9.374322, 15.166923], [6.952205, 3.928763, 15.788278], [5.689064, 6.053716, 16.307728], [6.953019, 8.139466, 16.925224], [5.689064, 2.663865, 17.542141], [6.953694, 4.791739, 18.112177], [5.689064, 6.887068, 18.706774], [6.951485, 8.992385, 19.301379], [0.629501, 1.122096, 0.28761], [1.895295, 3.218944, 0.876706], [0.627193, 5.329348, 1.468973], [1.895295, 7.450131, 2.046655], [0.627988, 1.957979, 2.668314], [1.895295, 4.056586, 3.223365], [0.609617, 6.20656, 3.791604], [1.895295, 0.722785, 4.451211], [6.953195, 7.329364, 14.50252], [6.947974, 3.085789, 13.514719], [5.689064, 5.157249, 13.942595], [0.624519, 6.937996, 12.418683], [6.956085, 8.97054, 11.88685], [0.627518, 3.593488, 11.476909], [6.938505, 5.6437, 10.776534], [0.630355, 7.688323, 10.076378], [6.947261, 2.308562, 9.62722], [0.591712, 4.43338, 9.090578], [6.949564, 6.413239, 8.205789], [0.598208, 1.027322, 7.838518], [6.89676, 3.139305, 7.272437], [1.895295, 5.006272, 5.477696], [0.63058, 7.001207, 6.128059], [0.592555, 2.789875, 5.031871], [0.629912, 9.374763, 15.161213], [1.895295, 3.927989, 15.791995], [0.630621, 6.054941, 16.306848], [1.895295, 8.139486, 16.92034], [0.629536, 2.660582, 17.538072], [1.895295, 4.789093, 18.10727], [0.629749, 6.886578, 18.698958], [1.895295, 8.989747, 19.294855], [3.161088, 1.122096, 0.28761], [4.424965, 3.225766, 0.896958], [3.163396, 5.329348, 1.468973], [4.432041, 7.456923, 2.054321], [3.162601, 1.957979, 2.668314], [4.429815, 4.071359, 3.279616], [3.180972, 6.20656, 3.791604], [4.429294, 0.720145, 4.461442], [1.895295, 7.33021, 14.496858], [1.895295, 3.095087, 13.522347], [0.629152, 5.150933, 13.956261], [3.166071, 6.937996, 12.418683], [1.895295, 8.954266, 11.936188], [3.163071, 3.593488, 11.476909], [1.895295, 5.6345, 10.782917], [3.160234, 7.688323, 10.076378], [1.895295, 2.286337, 9.693362], [3.198877, 4.43338, 9.090578], [1.895295, 6.408838, 8.217137], [3.192381, 1.027322, 7.838518], [1.895295, 3.227823, 7.22742], [4.424552, 4.931426, 5.674475], [3.160009, 7.001207, 6.128059], [3.198035, 2.789875, 5.031871], [3.160677, 9.374763, 15.161213], [4.425923, 3.928763, 15.788278], [3.159968, 6.054941, 16.306848], [4.425109, 8.139466, 16.925224], [3.161053, 2.660582, 17.538072], [4.424434, 4.791739, 18.112177], [3.16084, 6.886578, 18.698958], [4.426644, 8.992385, 19.301379], [5.689064, 1.130383, 0.295017], [6.953164, 3.225766, 0.896958], [5.689064, 5.330123, 1.48652], [6.946087, 7.456923, 2.054321], [5.689064, 1.974028, 2.69389], [6.948314, 4.071359, 3.279616], [5.689064, 6.184699, 3.830858], [6.948834, 0.720145, 4.461442], [4.424933, 7.329364, 14.50252], [4.430155, 3.085789, 13.514719], [3.161438, 5.150933, 13.956261], [5.689064, 6.962411, 12.414504], [4.422043, 8.97054, 11.88685], [5.689064, 3.590253, 11.451618], [4.439623, 5.6437, 10.776534], [5.689064, 7.706336, 10.047846], [4.430867, 2.308562, 9.62722], [5.689064, 4.416459, 9.013498], [4.428564, 6.413239, 8.205789], [5.689064, 1.063824, 7.789738], [4.481368, 3.139305, 7.272437], [6.953577, 4.931426, 5.674475], [5.689064, 6.992001, 6.132287], [5.689064, 2.776561, 5.12298]]}, "relaxed_by_dft_angstrom": {"symbols": ["Cu", "Cu", "Cu", "Cu", "Cu", "Cu", "Cu", "Cu", "Cu", "Cu", "Cu", "Cu", "Cu", "Cu", "Cu", "Cu", "Cu", "Cu", "Cu", "Cu", "Cu", "Cu", "Cu", "Cu", "Cu", "Cu", "Cu", "Cu", "Cu", "Cu", "Cu", "Cu", "Cu", "Cu", "Cu", "Cu", "Cu", "Cu", "Cu", "Cu", "Cu", "Cu", "Cu", "Cu", "Cu", "Cu", "Cu", "Cu", "Cu", "Cu", "Cu", "Cu", "Cu", "Cu", "Cu", "Cu", "Cu", "Cu", "Cu", "Cu", "In", "Cu", "Cu", "Cu", "Cu", "Cu", "Cu", "Cu", "Cu", "Cu", "Cu", "Cu", "Cu", "Cu", "Cu", "Cu", "Cu", "Cu", "Cu", "Cu", "Cu", "Cu", "Cu", "Cu", "Cu", "Cu", "Cu", "Cu", "Cu", "Cu", "Cu", "Cu", "Cu", "Cu", "Cu", "Cu"], "cell": [[7.587539, 0.0, 0.0], [0.0, 7.587539, 0.0], [0.0, 2.402721, 19.598203]], "positions": [[5.689064, 9.380927, 15.166317], [6.951637, 3.92998, 15.786574], [5.689064, 6.054753, 16.311919], [6.953282, 8.144113, 16.923957], [5.689064, 2.665148, 17.539492], [6.953936, 4.79319, 18.114526], [5.689064, 6.888392, 18.705371], [6.951812, 8.99417, 19.301736], [0.630151, 1.119699, 0.28623], [1.895295, 3.217263, 0.877573], [0.627498, 5.328036, 1.466035], [1.895295, 7.447573, 2.049666], [0.62937, 1.953024, 2.668308], [1.895295, 4.056397, 3.221263], [0.609567, 6.203446, 3.792994], [1.895295, 0.714515, 4.452716], [6.953019, 7.329241, 14.510083], [6.946419, 3.0951, 13.50923], [5.689064, 5.165279, 13.953366], [0.623954, 6.941722, 12.421539], [6.95732, 8.976983, 11.88163], [0.626991, 3.593619, 11.467777], [6.938997, 5.646714, 10.774378], [0.631296, 7.691689, 10.083484], [6.949367, 2.30909, 9.620614], [0.593434, 4.434175, 9.089038], [6.948087, 6.419721, 8.224473], [0.598659, 1.017233, 7.846059], [6.894847, 3.131077, 7.269186], [1.895295, 5.000406, 5.477262], [0.627964, 6.992253, 6.13328], [0.593352, 2.790415, 5.022533], [0.629716, 9.381815, 15.158979], [1.895295, 3.929561, 15.789804], [0.63064, 6.055755, 16.309176], [1.895295, 8.144613, 16.918401], [0.629515, 2.662651, 17.53429], [1.895295, 4.790371, 18.10835], [0.630051, 6.887801, 18.696664], [1.895295, 8.991627, 19.294715], [3.160438, 1.119699, 0.28623], [4.424775, 3.22362, 0.898283], [3.163091, 5.328036, 1.466035], [4.432224, 7.455755, 2.056356], [3.161219, 1.953024, 2.668308], [4.429851, 4.070435, 3.275901], [3.181023, 6.203446, 3.792994], [4.429759, 0.713645, 4.461025], [1.895295, 7.329764, 14.503797], [1.895295, 3.103838, 13.517154], [0.628834, 5.156891, 13.964857], [3.166635, 6.941722, 12.421539], [1.895295, 8.959921, 11.93247], [3.163598, 3.593619, 11.467777], [1.895295, 5.635848, 10.782831], [3.159293, 7.691689, 10.083484], [1.895295, 2.285699, 9.691166], [3.197156, 4.434175, 9.089038], [1.895295, 6.408943, 8.231084], [3.19193, 1.017233, 7.846059], [1.895295, 3.215468, 7.22673], [4.42442, 4.923196, 5.66245], [3.162626, 6.992253, 6.13328], [3.197237, 2.790415, 5.022533], [3.160873, 9.381815, 15.158979], [4.426491, 3.92998, 15.786574], [3.15995, 6.055755, 16.309176], [4.424847, 8.144113, 16.923957], [3.161075, 2.662651, 17.53429], [4.424192, 4.79319, 18.114526], [3.160538, 6.887801, 18.696664], [4.426316, 8.99417, 19.301736], [5.689064, 1.128036, 0.292871], [6.953353, 3.22362, 0.898283], [5.689064, 5.328647, 1.483815], [6.945904, 7.455755, 2.056356], [5.689064, 1.969629, 2.693031], [6.948277, 4.070435, 3.275901], [5.689064, 6.184267, 3.831954], [6.94837, 0.713645, 4.461025], [4.425109, 7.329241, 14.510083], [4.431709, 3.0951, 13.50923], [3.161755, 5.156891, 13.964857], [5.689064, 6.967006, 12.416106], [4.420809, 8.976983, 11.88163], [5.689064, 3.588999, 11.43684], [4.439131, 5.646714, 10.774378], [5.689064, 7.714508, 10.056986], [4.428762, 2.30909, 9.620614], [5.689064, 4.415873, 9.01297], [4.430041, 6.419721, 8.224473], [5.689064, 1.054983, 7.798932], [4.483281, 3.131077, 7.269186], [6.953708, 4.923196, 5.66245], [5.689064, 6.981112, 6.139371], [5.689064, 2.777202, 5.111198]]}}, {"cell": "clean Σ5(100) twist boundary", "dft_version": "0.2.0", "k_mesh": [4, 4, 2], "energy_eV": -663116.5369925527, "stress_GPa": [[1.9178, -0.0, -0.0], [-0.0, 1.9178, -0.0], [-0.0, -0.0, 0.3681]], "total_site_moment_bohr_magnetons": 0.0, "start_made_by": "relaxation in the learned potential PET-OMat", "start_angstrom": {"symbols": ["Cu", "Cu", "Cu", "Cu", "Cu", "Cu", "Cu", "Cu", "Cu", "Cu", "Cu", "Cu", "Cu", "Cu", "Cu", "Cu", "Cu", "Cu", "Cu", "Cu", "Cu", "Cu", "Cu", "Cu", "Cu", "Cu", "Cu", "Cu", "Cu", "Cu", "Cu", "Cu", "Cu", "Cu", "Cu", "Cu", "Cu", "Cu", "Cu", "Cu", "Cu", "Cu", "Cu", "Cu", "Cu", "Cu", "Cu", "Cu", "Cu", "Cu", "Cu", "Cu", "Cu", "Cu", "Cu", "Cu", "Cu", "Cu", "Cu", "Cu", "Cu", "Cu", "Cu", "Cu", "Cu", "Cu", "Cu", "Cu", "Cu", "Cu", "Cu", "Cu", "Cu", "Cu", "Cu", "Cu", "Cu", "Cu", "Cu", "Cu", "Cu", "Cu", "Cu", "Cu", "Cu", "Cu", "Cu", "Cu", "Cu", "Cu", "Cu", "Cu", "Cu", "Cu", "Cu", "Cu", "Cu", "Cu", "Cu", "Cu"], "cell": [[7.587539, -2.52918, 0.0], [2.52918, 7.587539, 0.0], [0.0, 0.0, 18.470154]], "positions": [[7.261656, 2.404228, 14.941692], [2.287667, 2.34322, 14.941692], [2.275986, 4.945088, 14.718425], [9.851844, 5.017777, 14.941692], [7.407034, -0.10159, 14.941692], [8.618643, 3.662441, 16.676034], [3.520868, 3.698556, 16.676034], [6.051698, 1.131611, 16.676034], [1.011396, 1.151319, 16.74681], [8.616992, 1.171027, 16.676034], [9.851674, 4.936952, 0.010568], [7.326209, -0.10142, 0.010568], [7.342481, 2.404058, 0.010568], [2.287837, 2.424045, 0.010568], [2.275986, 4.945088, 0.010568], [1.011396, 1.151319, 1.74448], [8.616992, 1.171027, 1.815255], [8.618643, 3.662441, 1.815255], [3.520868, 3.698556, 1.815255], [6.051698, 1.131611, 1.815255], [2.287667, 2.34322, 3.549598], [2.275986, 4.945088, 3.772865], [4.793484, 2.488598, 3.549598], [7.407034, -0.10159, 3.549598], [7.261656, 2.404228, 3.549598], [8.144241, 2.110033, 12.784675], [2.581862, 3.225805, 12.784675], [9.557648, 4.135192, 12.784675], [6.524449, 0.192605, 12.784675], [1.011396, 1.151319, 13.007942], [2.275986, 4.945088, 10.979556], [4.32593, 3.430202, 11.050332], [6.320052, 1.936674, 11.050332], [8.348638, 0.365964, 11.050332], [7.81358, 3.930795, 11.050332], [6.58921, 0.144246, 9.245645], [1.011396, 1.151319, 9.245645], [8.07948, 2.158392, 9.245645], [2.533503, 3.161043, 9.245645], [9.606008, 4.199954, 9.245645], [8.348638, 0.365964, 7.440958], [2.755221, 1.401616, 7.440958], [2.275986, 4.945088, 7.511734], [4.32593, 3.430202, 7.440958], [6.320052, 1.936674, 7.440958], [2.581862, 3.225805, 5.706615], [9.557648, 4.135192, 5.706615], [6.524449, 0.192605, 5.706615], [1.011396, 1.151319, 5.483348], [8.144241, 2.110033, 5.706615], [2.203297, -0.124952, 14.941692], [7.346026, 4.872399, 14.941692], [4.805165, -0.113271, 14.718425], [4.793484, 2.488598, 14.941692], [4.877854, 4.956769, 14.941692], [3.560284, 1.133261, 16.676034], [6.050047, -1.359803, 16.676034], [3.522518, 6.18997, 16.676034], [6.069755, 3.680498, 16.74681], [6.087813, 6.229386, 16.676034], [4.793315, 2.407773, 0.010568], [4.797029, 4.956939, 0.010568], [2.284122, -0.125121, 0.010568], [7.346196, 4.953224, 0.010568], [4.805165, -0.113271, 0.010568], [6.069755, 3.680498, 1.74448], [6.087813, 6.229386, 1.815255], [3.560284, 1.133261, 1.815255], [6.050047, -1.359803, 1.815255], [3.522518, 6.18997, 1.815255], [7.346026, 4.872399, 3.549598], [4.805165, -0.113271, 3.772865], [9.851844, 5.017777, 3.549598], [4.877854, 4.956769, 3.549598], [2.203297, -0.124952, 3.549598], [3.085882, -0.419147, 12.784675], [7.640221, 5.754985, 12.784675], [4.499289, 1.606012, 12.784675], [3.995269, 5.250964, 12.784675], [6.069755, 3.680498, 13.007942], [4.805165, -0.113271, 10.979556], [6.85511, -1.628157, 11.050332], [3.790872, 6.995033, 11.050332], [5.819459, 5.424323, 11.050332], [2.755221, 1.401616, 11.050332], [4.060031, 5.202605, 9.245645], [6.069755, 3.680498, 9.245645], [3.021121, -0.370788, 9.245645], [7.591862, 5.690223, 9.245645], [4.547649, 1.670774, 9.245645], [5.819459, 5.424323, 7.440958], [7.81358, 3.930795, 7.440958], [4.805165, -0.113271, 7.511734], [6.85511, -1.628157, 7.440958], [3.790872, 6.995033, 7.440958], [7.640221, 5.754985, 5.706615], [4.499289, 1.606012, 5.706615], [3.995269, 5.250964, 5.706615], [6.069755, 3.680498, 5.483348], [3.085882, -0.419147, 5.706615]]}, "relaxed_by_dft_angstrom": {"symbols": ["Cu", "Cu", "Cu", "Cu", "Cu", "Cu", "Cu", "Cu", "Cu", "Cu", "Cu", "Cu", "Cu", "Cu", "Cu", "Cu", "Cu", "Cu", "Cu", "Cu", "Cu", "Cu", "Cu", "Cu", "Cu", "Cu", "Cu", "Cu", "Cu", "Cu", "Cu", "Cu", "Cu", "Cu", "Cu", "Cu", "Cu", "Cu", "Cu", "Cu", "Cu", "Cu", "Cu", "Cu", "Cu", "Cu", "Cu", "Cu", "Cu", "Cu", "Cu", "Cu", "Cu", "Cu", "Cu", "Cu", "Cu", "Cu", "Cu", "Cu", "Cu", "Cu", "Cu", "Cu", "Cu", "Cu", "Cu", "Cu", "Cu", "Cu", "Cu", "Cu", "Cu", "Cu", "Cu", "Cu", "Cu", "Cu", "Cu", "Cu", "Cu", "Cu", "Cu", "Cu", "Cu", "Cu", "Cu", "Cu", "Cu", "Cu", "Cu", "Cu", "Cu", "Cu", "Cu", "Cu", "Cu", "Cu", "Cu", "Cu"], "cell": [[7.587539, -2.52918, 0.0], [2.52918, 7.587539, 0.0], [0.0, 0.0, 18.470154]], "positions": [[7.261656, 2.404228, 14.941692], [2.287667, 2.34322, 14.941692], [2.275986, 4.945088, 14.718425], [9.851844, 5.017777, 14.941692], [7.407034, -0.10159, 14.941692], [8.618643, 3.662441, 16.676035], [3.520868, 3.698556, 16.676035], [6.051698, 1.131611, 16.676035], [1.011396, 1.151319, 16.74681], [8.616992, 1.171027, 16.676035], [9.851674, 4.936952, 0.010568], [7.326209, -0.10142, 0.010568], [7.342481, 2.404058, 0.010568], [2.287836, 2.424045, 0.010568], [2.275986, 4.945088, 0.010568], [1.011396, 1.151319, 1.744479], [8.616992, 1.171027, 1.815255], [8.618643, 3.662441, 1.815255], [3.520868, 3.698556, 1.815255], [6.051698, 1.131611, 1.815255], [2.287667, 2.34322, 3.549598], [2.275986, 4.945088, 3.772865], [4.793484, 2.488598, 3.549598], [7.407034, -0.10159, 3.549598], [7.261656, 2.404228, 3.549598], [8.144241, 2.110032, 12.784675], [2.581862, 3.225805, 12.784675], [9.557649, 4.135192, 12.784675], [6.524449, 0.192605, 12.784675], [1.011396, 1.151319, 13.007942], [2.275986, 4.945088, 10.979556], [4.32593, 3.430202, 11.050332], [6.320052, 1.936674, 11.050332], [8.348638, 0.365964, 11.050332], [7.81358, 3.930795, 11.050332], [6.58921, 0.144246, 9.245645], [1.011396, 1.151319, 9.245645], [8.07948, 2.158392, 9.245645], [2.533503, 3.161043, 9.245645], [9.606008, 4.199954, 9.245645], [8.348638, 0.365964, 7.440958], [2.755221, 1.401616, 7.440958], [2.275986, 4.945088, 7.511733], [4.32593, 3.430202, 7.440958], [6.320052, 1.936674, 7.440958], [2.581862, 3.225805, 5.706615], [9.557649, 4.135192, 5.706615], [6.524449, 0.192605, 5.706615], [1.011396, 1.151319, 5.483348], [8.144241, 2.110032, 5.706615], [2.203297, -0.124952, 14.941692], [7.346026, 4.872399, 14.941692], [4.805165, -0.113271, 14.718425], [4.793484, 2.488598, 14.941692], [4.877854, 4.956769, 14.941692], [3.560283, 1.133261, 16.676035], [6.050047, -1.359803, 16.676035], [3.522518, 6.18997, 16.676035], [6.069755, 3.680498, 16.74681], [6.087813, 6.229386, 16.676035], [4.793315, 2.407773, 0.010568], [4.797029, 4.956939, 0.010568], [2.284122, -0.125122, 0.010568], [7.346196, 4.953224, 0.010568], [4.805165, -0.113271, 0.010568], [6.069755, 3.680498, 1.744479], [6.087813, 6.229386, 1.815255], [3.560283, 1.133261, 1.815255], [6.050047, -1.359803, 1.815255], [3.522518, 6.18997, 1.815255], [7.346026, 4.872399, 3.549598], [4.805165, -0.113271, 3.772865], [9.851844, 5.017777, 3.549598], [4.877854, 4.956769, 3.549598], [2.203297, -0.124952, 3.549598], [3.085882, -0.419147, 12.784675], [7.640221, 5.754985, 12.784675], [4.499289, 1.606012, 12.784675], [3.995269, 5.250964, 12.784675], [6.069755, 3.680498, 13.007942], [4.805165, -0.113271, 10.979556], [6.85511, -1.628158, 11.050332], [3.790872, 6.995033, 11.050332], [5.819459, 5.424323, 11.050332], [2.755221, 1.401616, 11.050332], [4.060031, 5.202605, 9.245645], [6.069755, 3.680498, 9.245645], [3.02112, -0.370788, 9.245645], [7.591862, 5.690223, 9.245645], [4.547648, 1.670774, 9.245645], [5.819459, 5.424323, 7.440958], [7.81358, 3.930795, 7.440958], [4.805165, -0.113271, 7.511733], [6.85511, -1.628158, 7.440958], [3.790872, 6.995033, 7.440958], [7.640221, 5.754985, 5.706615], [4.499289, 1.606012, 5.706615], [3.995269, 5.250964, 5.706615], [6.069755, 3.680498, 5.483348], [3.085882, -0.419147, 5.706615]]}}, {"cell": "Σ5(100) twist boundary with one In", "site": "in place of one Cu, 0.2 Å from site 4, 12 neighbours at 2.69–2.70 Å and the next at 3.50", "energy_from_the_grain_eV": -0.709, "k_mesh": [4, 4, 2], "energy_eV": -662097.4598164014, "stress_GPa": [[0.3492, 0.0, 0.0], [0.0, 0.3492, -0.0], [0.0, -0.0, -0.801]], "total_site_moment_bohr_magnetons": 0.0, "start_made_by": "relaxation in the learned potential PET-OMat", "start_angstrom": {"symbols": ["Cu", "Cu", "Cu", "Cu", "Cu", "Cu", "Cu", "Cu", "Cu", "Cu", "Cu", "Cu", "Cu", "Cu", "Cu", "Cu", "Cu", "Cu", "Cu", "Cu", "Cu", "Cu", "Cu", "Cu", "Cu", "Cu", "Cu", "Cu", "Cu", "Cu", "Cu", "Cu", "Cu", "Cu", "Cu", "Cu", "Cu", "Cu", "Cu", "Cu", "Cu", "Cu", "Cu", "Cu", "Cu", "Cu", "Cu", "Cu", "Cu", "Cu", "Cu", "Cu", "Cu", "Cu", "Cu", "Cu", "Cu", "Cu", "Cu", "Cu", "Cu", "Cu", "Cu", "Cu", "Cu", "Cu", "Cu", "Cu", "Cu", "Cu", "Cu", "Cu", "Cu", "Cu", "Cu", "Cu", "Cu", "Cu", "Cu", "Cu", "Cu", "Cu", "Cu", "Cu", "Cu", "Cu", "Cu", "Cu", "Cu", "Cu", "Cu", "Cu", "In", "Cu", "Cu", "Cu", "Cu", "Cu", "Cu", "Cu"], "cell": [[7.587539, -2.52918, 0.0], [2.52918, 7.587539, 0.0], [0.0, 0.0, 18.470154]], "positions": [[7.257988, 2.407309, 14.972338], [2.288773, 2.342305, 14.972338], [2.276703, 4.948559, 14.748116], [9.852173, 5.025633, 14.972338], [7.40815, -0.096873, 14.970895], [8.621545, 3.665581, 16.694227], [3.5194, 3.702357, 16.694227], [6.050745, 1.133279, 16.699823], [1.012113, 1.154789, 16.765396], [8.61804, 1.176682, 16.694227], [9.856689, 4.93706, 0.020119], [7.332245, -0.098585, 0.020006], [7.346561, 2.411826, 0.020119], [2.284256, 2.430877, 0.020119], [2.276703, 4.948559, 0.025543], [1.012113, 1.154789, 1.765969], [8.614498, 1.170274, 1.82197], [8.615137, 3.669123, 1.82197], [3.525809, 3.698814, 1.82197], [6.071341, 1.157001, 1.799466], [2.261077, 2.375718, 3.534119], [2.276703, 4.948559, 3.770073], [4.776361, 2.481728, 3.609572], [7.397411, -0.080278, 3.609572], [7.291401, 2.435005, 3.534119], [8.14475, 2.114672, 12.826424], [2.58141, 3.229067, 12.826424], [9.559535, 4.138871, 12.826424], [6.523395, 0.19815, 12.822349], [1.012113, 1.154789, 13.045153], [2.276703, 4.948559, 11.03495], [4.321497, 3.432023, 11.101898], [6.320225, 1.942388, 11.096022], [8.347706, 0.374585, 11.101898], [7.819449, 3.935915, 11.101898], [6.603917, 0.163201, 9.297104], [1.012113, 1.154789, 9.314168], [8.094249, 2.186685, 9.29595], [2.509397, 3.178566, 9.29595], [9.631548, 4.189372, 9.29595], [8.256197, 0.415205, 7.433144], [2.638874, 1.464763, 7.509564], [2.276703, 4.948559, 7.548714], [4.280878, 3.340514, 7.433144], [6.380447, 2.057208, 7.509564], [2.465497, 3.250357, 5.728605], [9.675448, 4.117581, 5.728605], [6.050283, 1.14414, 5.277073], [1.012113, 1.154789, 5.513468], [8.166041, 2.230585, 5.728605], [2.203615, -0.122728, 14.970895], [7.34799, 4.875471, 14.970895], [4.805883, -0.109801, 14.749479], [4.792955, 2.492467, 14.970895], [4.882957, 4.960628, 14.972338], [3.562803, 1.135061, 16.699823], [6.048962, -1.354662, 16.699823], [3.522905, 6.191256, 16.694227], [6.070473, 3.683969, 16.765396], [6.090201, 6.234659, 16.699823], [4.794668, 2.416562, 0.020006], [4.794385, 4.956112, 0.020119], [2.27952, -0.121016, 0.020006], [7.346278, 4.951376, 0.020006], [4.805883, -0.109801, 0.035842], [6.070473, 3.683969, 1.765969], [6.069604, 6.210937, 1.799466], [3.539081, 1.155658, 1.799466], [6.072684, -1.375259, 1.799466], [3.526448, 6.197664, 1.82197], [7.364585, 4.88621, 3.609572], [4.805883, -0.109801, 3.527507], [9.879869, 4.99222, 3.534119], [4.849544, 4.932933, 3.534119], [2.214354, -0.139323, 3.609572], [3.08837, -0.417751, 12.822349], [7.643014, 5.760226, 12.822349], [4.497932, 1.607712, 12.822349], [3.996195, 5.253266, 12.826424], [6.070473, 3.683969, 13.045153], [4.805883, -0.109801, 11.022462], [6.858071, -1.624143, 11.096022], [3.793239, 6.993353, 11.101898], [5.82072, 5.42555, 11.096022], [2.753694, 1.404542, 11.096022], [4.046696, 5.181253, 9.29595], [6.070473, 3.683969, 9.314168], [3.007848, -0.382802, 9.297104], [7.608064, 5.679704, 9.297104], [4.532881, 1.688234, 9.297104], [5.760499, 5.31073, 7.509564], [7.860068, 4.027424, 7.433144], [4.805883, -0.109801, 7.294269], [6.972891, -1.684364, 7.509564], [3.884748, 6.952733, 7.433144], [8.589003, 6.233338, 5.277073], [3.551942, 1.134599, 5.277073], [3.974905, 5.137353, 5.728605], [6.070473, 3.683969, 5.513468], [3.561483, -1.363741, 5.277073]]}, "relaxed_by_dft_angstrom": {"symbols": ["Cu", "Cu", "Cu", "Cu", "Cu", "Cu", "Cu", "Cu", "Cu", "Cu", "Cu", "Cu", "Cu", "Cu", "Cu", "Cu", "Cu", "Cu", "Cu", "Cu", "Cu", "Cu", "Cu", "Cu", "Cu", "Cu", "Cu", "Cu", "Cu", "Cu", "Cu", "Cu", "Cu", "Cu", "Cu", "Cu", "Cu", "Cu", "Cu", "Cu", "Cu", "Cu", "Cu", "Cu", "Cu", "Cu", "Cu", "Cu", "Cu", "Cu", "Cu", "Cu", "Cu", "Cu", "Cu", "Cu", "Cu", "Cu", "Cu", "Cu", "Cu", "Cu", "Cu", "Cu", "Cu", "Cu", "Cu", "Cu", "Cu", "Cu", "Cu", "Cu", "Cu", "Cu", "Cu", "Cu", "Cu", "Cu", "Cu", "Cu", "Cu", "Cu", "Cu", "Cu", "Cu", "Cu", "Cu", "Cu", "Cu", "Cu", "Cu", "Cu", "In", "Cu", "Cu", "Cu", "Cu", "Cu", "Cu", "Cu"], "cell": [[7.587539, -2.52918, 0.0], [2.52918, 7.587539, 0.0], [0.0, 0.0, 18.470154]], "positions": [[7.259712, 2.406528, 14.97282], [2.289554, 2.344029, 14.97282], [2.276703, 4.948559, 14.750252], [9.851392, 5.023909, 14.97282], [7.406267, -0.09858, 14.971744], [8.61976, 3.665778, 16.693004], [3.521186, 3.70216, 16.693004], [6.049777, 1.134279, 16.701409], [1.012113, 1.154789, 16.767268], [8.617843, 1.174896, 16.693004], [9.85591, 4.936511, 0.018115], [7.333357, -0.096018, 0.020909], [7.34711, 2.411047, 0.018115], [2.285035, 2.431426, 0.018115], [2.276703, 4.948559, 0.021184], [1.012113, 1.154789, 1.762521], [8.615481, 1.170874, 1.82029], [8.615737, 3.66814, 1.82029], [3.525208, 3.699798, 1.82029], [6.072126, 1.15968, 1.798595], [2.260442, 2.375913, 3.537086], [2.276703, 4.948559, 3.769194], [4.779663, 2.476123, 3.597765], [7.391807, -0.083581, 3.597765], [7.291597, 2.43564, 3.537086], [8.144027, 2.119222, 12.825962], [2.57686, 3.228344, 12.825962], [9.564085, 4.139594, 12.825962], [6.524544, 0.199904, 12.823768], [1.012113, 1.154789, 13.041702], [2.276703, 4.948559, 11.030274], [4.316556, 3.43102, 11.100439], [6.317052, 1.942419, 11.098029], [8.346703, 0.379526, 11.100439], [7.824389, 3.936918, 11.100439], [6.604427, 0.16552, 9.298741], [1.012113, 1.154789, 9.317291], [8.089909, 2.189587, 9.295578], [2.506495, 3.174226, 9.295578], [9.634451, 4.193712, 9.295578], [8.258589, 0.416662, 7.443603], [2.635679, 1.463858, 7.506931], [2.276703, 4.948559, 7.556069], [4.27942, 3.342906, 7.443603], [6.379542, 2.060403, 7.506931], [2.461113, 3.25007, 5.734996], [9.679832, 4.117868, 5.734996], [6.050569, 1.144384, 5.272131], [1.012113, 1.154789, 5.51038], [8.165753, 2.234969, 5.734996], [2.205499, -0.121022, 14.971744], [7.346284, 4.877355, 14.971744], [4.805883, -0.109801, 14.749296], [4.794662, 2.490583, 14.971744], [4.881233, 4.96141, 14.97282], [3.561804, 1.134094, 16.701409], [6.049962, -1.353695, 16.701409], [3.523102, 6.193041, 16.693004], [6.070473, 3.683969, 16.767268], [6.091169, 6.233659, 16.701409], [4.792101, 2.417674, 0.020909], [4.793836, 4.956891, 0.018115], [2.278408, -0.123583, 0.020909], [7.348845, 4.950264, 0.020909], [4.805883, -0.109801, 0.039159], [6.070473, 3.683969, 1.762521], [6.06882, 6.208257, 1.798595], [3.536402, 1.156442, 1.798595], [6.075364, -1.376044, 1.798595], [3.525464, 6.197064, 1.82029], [7.361282, 4.891814, 3.597765], [4.805883, -0.109801, 3.5215], [9.880504, 4.992025, 3.537086], [4.849349, 4.932297, 3.537086], [2.219959, -0.13602, 3.597765], [3.087221, -0.419505, 12.823768], [7.644767, 5.759077, 12.823768], [4.496178, 1.608861, 12.823768], [3.996918, 5.248716, 12.825962], [6.070473, 3.683969, 13.041702], [4.805883, -0.109801, 11.024713], [6.858102, -1.62097, 11.098029], [3.794242, 6.988412, 11.100439], [5.823893, 5.425519, 11.098029], [2.753663, 1.401369, 11.098029], [4.051036, 5.178351, 9.295578], [6.070473, 3.683969, 9.317291], [3.007338, -0.385121, 9.298741], [7.610383, 5.679194, 9.298741], [4.530562, 1.688744, 9.298741], [5.761404, 5.307535, 7.506931], [7.861525, 4.025032, 7.443603], [4.805883, -0.109801, 7.300312], [6.976086, -1.68346, 7.506931], [3.882356, 6.951276, 7.443603], [8.589247, 6.233052, 5.272131], [3.551698, 1.134886, 5.272131], [3.975192, 5.132969, 5.734996], [6.070473, 3.683969, 5.51038], [3.561196, -1.363985, 5.272131]]}}, {"cell": "Σ5(100) twist boundary with one In", "site": "in place of one Cu, 0.0 Å from site 2, 12 neighbours at 2.68–2.71 Å and the next at 3.49", "energy_from_the_grain_eV": -0.704, "k_mesh": [4, 4, 2], "energy_eV": -662097.4550872627, "stress_GPa": [[0.8502, 0.0, 0.0], [0.0, 0.8502, -0.0], [0.0, -0.0, -0.7899]], "total_site_moment_bohr_magnetons": 0.0, "start_made_by": "relaxation in the learned potential PET-OMat", "start_angstrom": {"symbols": ["Cu", "Cu", "Cu", "Cu", "Cu", "Cu", "Cu", "Cu", "Cu", "Cu", "Cu", "Cu", "Cu", "Cu", "Cu", "Cu", "Cu", "Cu", "Cu", "Cu", "Cu", "In", "Cu", "Cu", "Cu", "Cu", "Cu", "Cu", "Cu", "Cu", "Cu", "Cu", "Cu", "Cu", "Cu", "Cu", "Cu", "Cu", "Cu", "Cu", "Cu", "Cu", "Cu", "Cu", "Cu", "Cu", "Cu", "Cu", "Cu", "Cu", "Cu", "Cu", "Cu", "Cu", "Cu", "Cu", "Cu", "Cu", "Cu", "Cu", "Cu", "Cu", "Cu", "Cu", "Cu", "Cu", "Cu", "Cu", "Cu", "Cu", "Cu", "Cu", "Cu", "Cu", "Cu", "Cu", "Cu", "Cu", "Cu", "Cu", "Cu", "Cu", "Cu", "Cu", "Cu", "Cu", "Cu", "Cu", "Cu", "Cu", "Cu", "Cu", "Cu", "Cu", "Cu", "Cu", "Cu", "Cu", "Cu", "Cu"], "cell": [[7.587539, -2.52918, 0.0], [2.52918, 7.587539, 0.0], [0.0, 0.0, 18.470154]], "positions": [[7.261475, 2.406919, 14.936882], [2.289161, 2.345791, 14.936882], [2.276703, 4.948557, 14.718461], [9.851784, 5.022144, 14.936882], [7.411486, -0.097917, 14.934945], [8.620178, 3.666277, 16.664456], [3.520767, 3.701658, 16.664456], [6.050359, 1.133808, 16.657412], [1.012113, 1.154788, 16.731291], [8.617342, 1.175313, 16.664456], [9.855872, 4.949415, -0.015986], [7.318671, -0.097526, -0.014983], [7.334204, 2.411007, -0.015986], [2.285073, 2.41852, -0.015986], [2.276703, 4.948557, -0.007024], [1.012113, 1.154788, 1.726956], [8.583413, 1.156087, 1.759193], [8.600952, 3.700206, 1.759193], [3.539993, 3.667728, 1.759193], [6.033149, 1.143537, 1.79723], [2.27629, 2.249935, 3.572614], [2.276703, 4.948557, 3.785827], [4.746596, 2.486087, 3.549167], [7.401772, -0.050516, 3.549167], [7.16562, 2.41979, 3.572614], [8.147429, 2.113472, 12.789427], [2.582608, 3.231745, 12.789427], [9.558337, 4.13619, 12.789427], [6.524382, 0.199933, 12.78919], [1.012113, 1.154788, 13.011092], [2.276703, 4.948557, 10.989173], [4.325347, 3.434194, 11.063172], [6.321141, 1.943049, 11.065269], [8.349879, 0.370733, 11.063172], [7.815598, 3.93374, 11.063172], [6.587674, 0.147802, 9.273875], [1.012113, 1.154788, 9.270194], [8.080533, 2.160985, 9.264017], [2.535095, 3.164848, 9.264017], [9.60585, 4.203086, 9.264017], [8.34438, 0.361391, 7.47745], [2.767467, 1.395997, 7.477774], [2.276703, 4.948557, 7.529908], [4.334689, 3.428695, 7.47745], [6.311682, 1.928613, 7.477774], [2.576093, 3.176686, 5.771232], [9.564852, 4.191248, 5.771232], [6.524744, 0.176196, 5.724222], [1.012113, 1.154788, 5.518178], [8.092371, 2.119988, 5.771232], [2.200279, -0.121688, 14.934945], [7.346948, 4.872133, 14.934945], [4.805882, -0.109802, 14.711724], [4.793997, 2.495801, 14.934945], [4.879469, 4.961015, 14.936882], [3.562272, 1.134674, 16.657412], [6.049493, -1.354279, 16.657412], [3.523602, 6.192621, 16.664456], [6.070472, 3.683967, 16.731291], [6.090586, 6.234126, 16.657412], [4.793606, 2.402986, -0.014983], [4.80674, 4.956927, -0.015986], [2.293094, -0.122079, -0.014983], [7.347339, 4.964948, -0.014983], [4.805882, -0.109802, -0.011825], [6.070472, 3.683967, 1.726956], [6.107796, 6.224397, 1.79723], [3.552543, 1.117464, 1.79723], [6.059222, -1.337069, 1.79723], [3.557532, 6.211847, 1.759193], [7.394349, 4.881847, 3.549167], [4.805882, -0.109802, 3.776077], [9.864654, 5.117999, 3.572614], [4.975325, 4.948145, 3.572614], [2.209993, -0.169089, 3.549167], [3.087383, -0.419537, 12.78919], [7.644797, 5.759237, 12.78919], [4.496147, 1.608697, 12.78919], [3.993515, 5.254462, 12.789427], [6.070472, 3.683967, 13.011092], [4.805882, -0.109802, 10.997273], [6.858734, -1.625061, 11.065269], [3.791066, 6.997201, 11.063172], [5.819804, 5.424885, 11.065269], [2.753031, 1.405456, 11.065269], [4.060412, 5.206949, 9.264017], [6.070472, 3.683967, 9.270194], [3.024091, -0.367407, 9.273875], [7.592667, 5.695945, 9.273875], [4.548278, 1.671989, 9.273875], [5.829263, 5.439321, 7.477774], [7.806256, 3.939239, 7.47745], [4.805882, -0.109802, 7.536675], [6.844298, -1.615602, 7.477774], [3.796565, 7.006543, 7.47745], [7.62106, 5.758875, 5.724222], [4.519884, 1.60906, 5.724222], [4.048574, 5.247947, 5.771232], [6.070472, 3.683967, 5.518178], [3.08702, -0.3958, 5.724222]]}, "relaxed_by_dft_angstrom": {"symbols": ["Cu", "Cu", "Cu", "Cu", "Cu", "Cu", "Cu", "Cu", "Cu", "Cu", "Cu", "Cu", "Cu", "Cu", "Cu", "Cu", "Cu", "Cu", "Cu", "Cu", "Cu", "In", "Cu", "Cu", "Cu", "Cu", "Cu", "Cu", "Cu", "Cu", "Cu", "Cu", "Cu", "Cu", "Cu", "Cu", "Cu", "Cu", "Cu", "Cu", "Cu", "Cu", "Cu", "Cu", "Cu", "Cu", "Cu", "Cu", "Cu", "Cu", "Cu", "Cu", "Cu", "Cu", "Cu", "Cu", "Cu", "Cu", "Cu", "Cu", "Cu", "Cu", "Cu", "Cu", "Cu", "Cu", "Cu", "Cu", "Cu", "Cu", "Cu", "Cu", "Cu", "Cu", "Cu", "Cu", "Cu", "Cu", "Cu", "Cu", "Cu", "Cu", "Cu", "Cu", "Cu", "Cu", "Cu", "Cu", "Cu", "Cu", "Cu", "Cu", "Cu", "Cu", "Cu", "Cu", "Cu", "Cu", "Cu", "Cu"], "cell": [[7.587539, -2.52918, 0.0], [2.52918, 7.587539, 0.0], [0.0, 0.0, 18.470154]], "positions": [[7.262439, 2.407692, 14.937103], [2.288388, 2.346754, 14.937103], [2.276703, 4.948557, 14.720011], [9.852557, 5.02118, 14.937103], [7.410706, -0.097141, 14.935814], [8.619573, 3.666612, 16.665309], [3.521372, 3.701322, 16.665309], [6.048505, 1.136441, 16.656833], [1.012113, 1.154788, 16.734113], [8.617007, 1.174708, 16.665309], [9.854839, 4.949275, -0.015109], [7.316421, -0.094197, -0.015756], [7.334344, 2.409974, -0.015109], [2.286106, 2.418659, -0.015109], [2.276703, 4.948557, -0.006925], [1.012113, 1.154788, 1.721815], [8.581585, 1.154483, 1.758459], [8.599348, 3.702034, 1.758459], [3.541597, 3.665901, 1.758459], [6.030104, 1.146244, 1.798513], [2.274483, 2.248689, 3.569463], [2.276703, 4.948557, 3.777593], [4.743895, 2.488405, 3.551994], [7.40409, -0.047815, 3.551994], [7.164373, 2.421597, 3.569463], [8.147023, 2.113616, 12.789225], [2.582464, 3.231338, 12.789225], [9.558481, 4.136596, 12.789225], [6.525901, 0.197929, 12.788566], [1.012113, 1.154788, 13.009466], [2.276703, 4.948557, 10.985515], [4.325113, 3.43622, 11.063133], [6.320376, 1.941694, 11.064424], [8.351905, 0.370967, 11.063133], [7.815831, 3.931714, 11.063133], [6.589981, 0.147867, 9.274945], [1.012113, 1.154788, 9.269866], [8.079544, 2.158811, 9.263676], [2.537269, 3.163859, 9.263676], [9.603676, 4.204076, 9.263676], [8.346409, 0.361403, 7.477786], [2.769542, 1.396765, 7.478648], [2.276703, 4.948557, 7.531957], [4.334677, 3.430724, 7.477786], [6.31245, 1.926538, 7.478648], [2.579475, 3.176161, 5.768545], [9.56147, 4.191773, 5.768545], [6.524416, 0.170855, 5.726637], [1.012113, 1.154788, 5.521234], [8.091846, 2.116605, 5.768545], [2.201059, -0.122463, 14.935814], [7.347723, 4.872913, 14.935814], [4.805882, -0.109802, 14.712475], [4.793221, 2.495021, 14.935814], [4.878506, 4.960243, 14.937103], [3.559639, 1.13282, 16.656833], [6.052126, -1.352425, 16.656833], [3.523938, 6.193226, 16.665309], [6.070472, 3.683967, 16.734113], [6.09244, 6.231493, 16.656833], [4.790277, 2.400736, -0.015756], [4.806601, 4.95796, -0.015109], [2.295344, -0.125408, -0.015756], [7.350668, 4.967198, -0.015756], [4.805882, -0.109802, -0.012081], [6.070472, 3.683967, 1.721815], [6.11084, 6.221691, 1.798513], [3.549836, 1.11442, 1.798513], [6.061928, -1.334024, 1.798513], [3.559359, 6.213451, 1.758459], [7.39705, 4.879529, 3.551994], [4.805882, -0.109802, 3.775275], [9.866462, 5.119246, 3.569463], [4.976571, 4.946337, 3.569463], [2.207675, -0.17179, 3.551994], [3.085863, -0.417534, 12.788566], [7.642794, 5.757718, 12.788566], [4.498151, 1.610217, 12.788566], [3.993922, 5.254318, 12.789225], [6.070472, 3.683967, 13.009466], [4.805882, -0.109802, 10.995237], [6.857378, -1.624296, 11.064424], [3.78904, 6.996968, 11.063133], [5.820568, 5.426241, 11.064424], [2.754386, 1.404692, 11.064424], [4.061401, 5.209123, 9.263676], [6.070472, 3.683967, 9.269866], [3.021783, -0.367472, 9.274945], [7.592732, 5.693638, 9.274945], [4.548213, 1.674297, 9.274945], [5.828495, 5.441396, 7.478648], [7.806267, 3.93721, 7.477786], [4.805882, -0.109802, 7.543038], [6.842223, -1.61637, 7.478648], [3.794536, 7.006532, 7.477786], [7.61572, 5.759203, 5.726637], [4.525225, 1.608731, 5.726637], [4.049099, 5.251329, 5.768545], [6.070472, 3.683967, 5.521234], [3.087349, -0.39046, 5.726637]]}}, {"cell": "Σ5(100) twist boundary with one In", "site": "in place of one Cu, 0.1 Å from site 3, with like sites only 2.49 Å apart, 12 neighbours at 2.56–2.69 Å and the next at 3.47", "energy_from_the_grain_eV": -0.147, "k_mesh": [4, 4, 2], "energy_eV": -662096.8895888777, "stress_GPa": [[0.6638, -0.0075, 0.2019], [-0.0075, 0.7489, 0.0063], [0.2019, 0.0063, -0.9651]], "total_site_moment_bohr_magnetons": 0.0, "start_made_by": "relaxation in the learned potential PET-OMat", "start_angstrom": {"symbols": ["Cu", "Cu", "Cu", "Cu", "Cu", "Cu", "Cu", "Cu", "Cu", "Cu", "Cu", "Cu", "Cu", "Cu", "Cu", "Cu", "Cu", "Cu", "Cu", "Cu", "Cu", "Cu", "Cu", "Cu", "Cu", "Cu", "Cu", "Cu", "Cu", "Cu", "Cu", "Cu", "Cu", "Cu", "Cu", "Cu", "Cu", "Cu", "Cu", "Cu", "Cu", "Cu", "Cu", "Cu", "Cu", "Cu", "Cu", "Cu", "Cu", "Cu", "Cu", "Cu", "Cu", "Cu", "Cu", "In", "Cu", "Cu", "Cu", "Cu", "Cu", "Cu", "Cu", "Cu", "Cu", "Cu", "Cu", "Cu", "Cu", "Cu", "Cu", "Cu", "Cu", "Cu", "Cu", "Cu", "Cu", "Cu", "Cu", "Cu", "Cu", "Cu", "Cu", "Cu", "Cu", "Cu", "Cu", "Cu", "Cu", "Cu", "Cu", "Cu", "Cu", "Cu", "Cu", "Cu", "Cu", "Cu", "Cu", "Cu"], "cell": [[7.587539, -2.52918, 0.0], [2.52918, 7.587539, 0.0], [0.0, 0.0, 18.470154]], "positions": [[7.236034, 2.402123, 14.910349], [2.140567, 2.432937, 14.873072], [2.254253, 5.003186, 14.710834], [9.661017, 5.066393, 14.898432], [7.325167, -0.09109, 14.947128], [8.531223, 3.676371, 16.680607], [3.458291, 3.761384, 16.684477], [6.077507, 1.137839, 16.69803], [0.849752, 1.157964, 16.741975], [8.56952, 1.191983, 16.690606], [9.75224, 4.942681, 0.042942], [7.256256, -0.102099, 0.053007], [7.289514, 2.403782, 0.048143], [2.191081, 2.449767, 0.063806], [2.202785, 4.966077, 0.038816], [0.934709, 1.142173, 1.781801], [8.546725, 1.184003, 1.855807], [8.545582, 3.659993, 1.864574], [3.447186, 3.698269, 1.840823], [5.986898, 1.130021, 1.854726], [2.206672, 2.349204, 3.562621], [2.244632, 4.954382, 3.797949], [4.707435, 2.492263, 3.583053], [7.343409, -0.116353, 3.555668], [7.191715, 2.386069, 3.608772], [8.224577, 2.114559, 12.781609], [2.699882, 3.243119, 12.765359], [9.682273, 4.132063, 12.747626], [6.598879, 0.199835, 12.745438], [1.03759, 1.191942, 12.953395], [2.360211, 4.947743, 10.963644], [4.412746, 3.441673, 11.023045], [6.407991, 1.944494, 11.026373], [8.432289, 0.381282, 11.038069], [7.90138, 3.932195, 11.047981], [6.66843, 0.151287, 9.240541], [1.091579, 1.162399, 9.241205], [8.161702, 2.16566, 9.239629], [2.613176, 3.164698, 9.24186], [9.68389, 4.202855, 9.238396], [8.430846, 0.373689, 7.440311], [2.829923, 1.409475, 7.439097], [2.352147, 4.939962, 7.517923], [4.399177, 3.435944, 7.453174], [6.397599, 1.945962, 7.455872], [2.676028, 3.225907, 5.691771], [9.650922, 4.132235, 5.746228], [6.594404, 0.207695, 5.733483], [1.046044, 1.164737, 5.504745], [8.211111, 2.121075, 5.718409], [1.981365, -0.192511, 14.805905], [7.211886, 4.871375, 14.943855], [4.832774, -0.159513, 14.63888], [4.764892, 2.559757, 14.848278], [4.786812, 4.956083, 14.953824], [3.484926, 1.098351, 16.594644], [5.931009, -1.358809, 16.700999], [3.418188, 6.227351, 16.686569], [6.000892, 3.64102, 16.760422], [5.969738, 6.124719, 16.716771], [4.748675, 2.416369, 0.07733], [4.714045, 4.941267, 0.053875], [2.164532, -0.151667, 0.071545], [7.26257, 4.928768, 0.049948], [4.748374, -0.146858, 0.076032], [6.009926, 3.667502, 1.790483], [6.007987, 6.224081, 1.849552], [3.484933, 1.125302, 1.852584], [5.975267, -1.371552, 1.850156], [3.43781, 6.191509, 1.859719], [7.260431, 4.87855, 3.572106], [4.774435, -0.104726, 3.79114], [9.765305, 5.026686, 3.59471], [4.807545, 4.938862, 3.55555], [2.134305, -0.141143, 3.598433], [3.164424, -0.402127, 12.767892], [7.748802, 5.727291, 12.799238], [4.596911, 1.600994, 12.729296], [4.093524, 5.26642, 12.753142], [6.124692, 3.686798, 12.970515], [4.884094, -0.124224, 10.967061], [6.929439, -1.625159, 11.024954], [3.879217, 7.004863, 11.025357], [5.91413, 5.431762, 11.041938], [2.83254, 1.41189, 11.038436], [4.144659, 5.211303, 9.239727], [6.154578, 3.689817, 9.240499], [3.103393, -0.363692, 9.24113], [7.670924, 5.690176, 9.239159], [4.625182, 1.672463, 9.24354], [5.90161, 5.432539, 7.43844], [7.88727, 3.9381, 7.438434], [4.878531, -0.116416, 7.516245], [6.929001, -1.619692, 7.451817], [3.871694, 7.006083, 7.455704], [7.736366, 5.757629, 5.694797], [4.590216, 1.602966, 5.739483], [4.06451, 5.263381, 5.735743], [6.10094, 3.693422, 5.507578], [3.151561, -0.409628, 5.711332]]}, "relaxed_by_dft_angstrom": {"symbols": ["Cu", "Cu", "Cu", "Cu", "Cu", "Cu", "Cu", "Cu", "Cu", "Cu", "Cu", "Cu", "Cu", "Cu", "Cu", "Cu", "Cu", "Cu", "Cu", "Cu", "Cu", "Cu", "Cu", "Cu", "Cu", "Cu", "Cu", "Cu", "Cu", "Cu", "Cu", "Cu", "Cu", "Cu", "Cu", "Cu", "Cu", "Cu", "Cu", "Cu", "Cu", "Cu", "Cu", "Cu", "Cu", "Cu", "Cu", "Cu", "Cu", "Cu", "Cu", "Cu", "Cu", "Cu", "Cu", "In", "Cu", "Cu", "Cu", "Cu", "Cu", "Cu", "Cu", "Cu", "Cu", "Cu", "Cu", "Cu", "Cu", "Cu", "Cu", "Cu", "Cu", "Cu", "Cu", "Cu", "Cu", "Cu", "Cu", "Cu", "Cu", "Cu", "Cu", "Cu", "Cu", "Cu", "Cu", "Cu", "Cu", "Cu", "Cu", "Cu", "Cu", "Cu", "Cu", "Cu", "Cu", "Cu", "Cu", "Cu"], "cell": [[7.587539, -2.52918, 0.0], [2.52918, 7.587539, 0.0], [0.0, 0.0, 18.470154]], "positions": [[7.236034, 2.402123, 14.910349], [2.140567, 2.432937, 14.873072], [2.254253, 5.003186, 14.710834], [9.661017, 5.066393, 14.898432], [7.325167, -0.09109, 14.947128], [8.531223, 3.676371, 16.680607], [3.458291, 3.761384, 16.684477], [6.077507, 1.137839, 16.69803], [0.849752, 1.157964, 16.741975], [8.56952, 1.191983, 16.690606], [9.75224, 4.942681, 0.042942], [7.256256, -0.102099, 0.053007], [7.289514, 2.403782, 0.048143], [2.191081, 2.449767, 0.063806], [2.202785, 4.966077, 0.038816], [0.934709, 1.142173, 1.781801], [8.546725, 1.184003, 1.855807], [8.545582, 3.659993, 1.864574], [3.447186, 3.698269, 1.840823], [5.986898, 1.130021, 1.854726], [2.206672, 2.349204, 3.562621], [2.244632, 4.954382, 3.797949], [4.707435, 2.492263, 3.583053], [7.343409, -0.116353, 3.555668], [7.191715, 2.386069, 3.608772], [8.224577, 2.114559, 12.781609], [2.699882, 3.243119, 12.765359], [9.682273, 4.132063, 12.747626], [6.598879, 0.199835, 12.745438], [1.03759, 1.191942, 12.953395], [2.360211, 4.947743, 10.963644], [4.412746, 3.441673, 11.023045], [6.407991, 1.944494, 11.026373], [8.432289, 0.381282, 11.038069], [7.90138, 3.932195, 11.047981], [6.66843, 0.151287, 9.240541], [1.091579, 1.162399, 9.241205], [8.161702, 2.16566, 9.239629], [2.613176, 3.164698, 9.24186], [9.68389, 4.202855, 9.238396], [8.430846, 0.373689, 7.440311], [2.829923, 1.409475, 7.439097], [2.352147, 4.939962, 7.517923], [4.399177, 3.435944, 7.453174], [6.397599, 1.945962, 7.455872], [2.676028, 3.225907, 5.691771], [9.650922, 4.132235, 5.746228], [6.594404, 0.207695, 5.733483], [1.046044, 1.164737, 5.504745], [8.211111, 2.121075, 5.718409], [1.981365, -0.192511, 14.805905], [7.211886, 4.871375, 14.943855], [4.832774, -0.159513, 14.63888], [4.764892, 2.559757, 14.848278], [4.786812, 4.956083, 14.953824], [3.484926, 1.098351, 16.594644], [5.931009, -1.358809, 16.700999], [3.418188, 6.227351, 16.686569], [6.000892, 3.64102, 16.760422], [5.969738, 6.124719, 16.716771], [4.748675, 2.416369, 0.07733], [4.714045, 4.941267, 0.053875], [2.164532, -0.151667, 0.071545], [7.26257, 4.928768, 0.049948], [4.748374, -0.146858, 0.076032], [6.009926, 3.667502, 1.790483], [6.007987, 6.224081, 1.849552], [3.484933, 1.125302, 1.852584], [5.975267, -1.371552, 1.850156], [3.43781, 6.191509, 1.859719], [7.260431, 4.87855, 3.572106], [4.774435, -0.104726, 3.79114], [9.765305, 5.026686, 3.59471], [4.807545, 4.938862, 3.55555], [2.134305, -0.141143, 3.598433], [3.164424, -0.402127, 12.767892], [7.748802, 5.727291, 12.799238], [4.596911, 1.600994, 12.729296], [4.093524, 5.26642, 12.753142], [6.124692, 3.686798, 12.970515], [4.884094, -0.124224, 10.967061], [6.929439, -1.625159, 11.024954], [3.879217, 7.004863, 11.025357], [5.91413, 5.431762, 11.041938], [2.83254, 1.41189, 11.038436], [4.144659, 5.211303, 9.239727], [6.154578, 3.689817, 9.240499], [3.103393, -0.363692, 9.24113], [7.670924, 5.690176, 9.239159], [4.625182, 1.672463, 9.24354], [5.90161, 5.432539, 7.43844], [7.88727, 3.9381, 7.438434], [4.878531, -0.116416, 7.516245], [6.929001, -1.619692, 7.451817], [3.871694, 7.006083, 7.455704], [7.736366, 5.757629, 5.694797], [4.590216, 1.602966, 5.739483], [4.06451, 5.263381, 5.735743], [6.10094, 3.693422, 5.507578], [3.151561, -0.409628, 5.711332]]}}], "run_times": ["r²SCAN equation of state in the DFT code (1 atoms): 16 s on 16 vCPUs (Intel Xeon).", "vibrations with the learned potential PET-OMat (108 atoms): 66 s on 16 vCPUs (Intel Xeon).", "search for sites, and vibrations, with the learned potential PET-OMat, 4 runs (88 to 108 atoms): 82 to 291 s each on 16 vCPUs (AMD EPYC, Intel Xeon).", "r²SCAN relaxation, 14 runs (88 to 108 atoms): 35 to 452 s each on 16 vCPUs (AMD EPYC).", "search for the boundary's structure with the learned potential PET-OMat, 3 runs (88 to 100 atoms): 44 to 54 s each on 16 vCPUs (Intel Xeon)."]}